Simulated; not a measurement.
{"material": "Cd in Ta at 550 K", "family": "solutes at the grain boundaries of liners, plugs and other chip metals", "design": {"metal": "Ta", "solute": "Cd", "kelvin": 550}, "subject": "A solute's segregation to high-angle grain boundaries of a metal", "method": "The DFT code: r²SCAN with PAW at 420 eV and Gaussian smearing of 0.2 eV, extrapolated to none, with spin where the host is Co, and a starting spin on solutes that may keep one. One solute lies in a crystal of 96 to 128 atoms, or at one of three high-angle boundaries in a periodic bicrystal of 80 to 112. The learned potential PET-OMat (or PET-MAD, for Ti, and for O and F in Co, Mo and W) picks up to four sites at each, and DFT relaxes them. The boundaries' widths, the harmonic vibrations and the thermal expansion come from such a potential. White and Coghlan's isotherm combines the sites. Each energy is corrected, from DFT's stress, for the strain that the cell would release if the grain could swell or the boundary widen. The boundary's stiffness is the potential's.", "check_against_measurements": {"summary": "No usable free energy of one solute was found measured in any of these metals, so the checks are on others. On fourteen pairs in Cu, Ni, Al, Pt and Nb, the change between two solutes was 0.28 eV off, against 0.46 for predicting no change, and on ten in Fe it was 0.55 against 0.35, mostly since P and S were 1.1 and 0.7 eV too strong, with nearly every large change in the right direction. The measured values were about 0.6 of ours, so the error grows with the strength. Four pairs in hcp metals were checked, which is too few for a verdict. Ca and Y in Mg (−0.37 and −0.25 eV) were near the −0.32 and −0.27 that we derived from single boundaries' profiles (Mouhib 2024, whose own value from the peak is about −0.16, and Robson 2016). Co and Cr in Zr were too strong by 1.2 and 0.5 eV, against tracer diffusion's −0.07 and 0 (Corvalán Moya 2007), and the cause is unchecked. In an as-grown Ru film, which needn't be at equilibrium, one impurity that segregates in our calculation wasn't enriched at the boundaries (Wang and co-workers). Nothing checks the deepest site or the added volume, and the clean boundaries' energies, which the reports print, failed a check against hot metals, by threefold in W and Mo.", "properties": {"free energy of segregation to the boundaries": {"bar": "unchecked", "least_change_taken_as_resolved": "0.7 eV"}}, "failed": {"a clean boundary's energy": "an error in a change of 0.60 in the logarithm, against a bar of 0.30 and 0.50 for predicting no change"}}, "limits": "Three ordered boundaries stand for a polycrystal's. The sites fill independently, so solutes neither attract nor repel one another, beyond their own images 5 to 10 Å away. Whether the solute would dissolve or precipitate isn't tested. A site is set aside if the boundary rebuilds around it and stays so without the solute. In the small cell one grain can slide about 1 Å towards a solute. Such sites are kept, and their number is rough. A solute with no preference comes out near −0.05 eV, since the sites that are counted can make several monolayers. The boundaries in Ti, hcp Co and Au include twins or other boundaries of low energy, since some that are more general rebuild in the potential. r²SCAN in the DFT code gives hcp Co a fault of −75 mJ/m², against a measured 27 (Korner 1983), and magnetises Pd, which is held nonmagnetic here. The causes are unchecked. A solute with spin starts from one state in each cell, and no lower one is sought. In test cells of non-magnetic metals, of which only Cu's had a grain boundary, other starts lowered none by more than 0.13 eV, except Co in Au (0.7 eV). At the twist boundaries of Ti and hcp Co, the k-mesh lacks some of the cell's symmetry along its long axis, which the DFT code may warn of. The effect wasn't measured.", "values": [{"property": "volume that one dissolved atom adds", "value": 1.522, "unit": "Å³"}, {"property": "free energy of segregation to the boundaries", "value": -0.42, "unit": "eV"}, {"property": "segregation energy at the deepest site that was calculated", "value": -0.324, "unit": "eV"}], "free_energy_of_segregation_eV_by_kelvin": {"400": -0.381, "500": -0.406, "600": -0.434, "700": -0.463, "800": -0.494, "900": -0.526}, "report": "Ta is bcc here, with a = 3.305 Å and a bulk modulus of 202 GPa.\nIn the grain, Cd (in place of one Ta, 14 neighbours at 2.94–3.32 Å and the next at 4.67) changes the volume by +1.52 Å³, or +8% of one Ta atom's. The learned potential PET-OMat relaxed that cell, and r²SCAN relaxed it further.\nThe energy to move one Cd from the grain to each site, without vibrations, so that a negative one attracts it. The learned potential PET-OMat picked and first relaxed these sites, and r²SCAN in the DFT code relaxed them further wherever its forces asked for that. A site's number names a place in that clean boundary, and is the same for every solute in this metal. Its count can take in other sites that are nearly alike.\n  Σ11(332) tilt, clean 1.24 J/m² at 0 K:\n    -0.31 eV, counted as 7.8 sites/nm² (in place of one Ta, 0.1 Å from site 1, with like sites only 3.05 Å apart, 12 neighbours at 2.73–3.20 Å and the next at 4.41)\n    -0.07 eV, counted as 15.6 sites/nm² (in place of one Ta, with the grains slid, 14 neighbours at 2.91–3.51 Å and the next at 4.10)\n  Σ5(310) tilt, clean 1.55 J/m² at 0 K:\n    -0.22 eV, counted as 11.6 sites/nm² (in place of one Ta, 0.1 Å from site 2, 13 neighbours at 2.77–3.65 Å and the next at 4.49)\n    -0.12 eV, counted as 11.6 sites/nm² (in place of one Ta, 0.2 Å from site 1, with like sites only 2.94 Å apart, 12 neighbours at 2.76–3.45 Å and the next at 3.78)\n    -0.08 eV, counted as 11.6 sites/nm² (in place of one Ta, 0.1 Å from site 3, 14 neighbours at 2.87–3.86 Å and the next at 4.52)\n  Σ5(210) tilt, clean 1.50 J/m² at 0 K:\n    -0.32 eV, counted as 4.1 sites/nm² (in place of one Ta, 0.0 Å from site 2, 12 neighbours at 2.79–3.24 Å and the next at 4.44)\n    -0.29 eV, counted as 4.1 sites/nm² (in place of one Ta, 0.1 Å from site 3, with like sites only 2.63 Å apart, 12 neighbours at 2.73–3.27 Å and the next at 4.28)\n    -0.24 eV, counted as 4.1 sites/nm² (in place of one Ta, 0.1 Å from site 3, with like sites only 2.63 Å apart, 12 neighbours at 2.72–3.26 Å and the next at 4.29)\nTo the three boundaries together, at 550 K and a quarter of a monolayer, the free energy of segregation is -0.42 eV. It would be -0.26 without the vibrations and thermal expansion, which are the learned potential's, on the structures that it relaxed.", "cells": [{"cell": "clean grain", "k_mesh": [4, 4, 4], "energy_eV": -1272872.4726593425, "stress_GPa": [[-0.051, 0.0, -0.0], [0.0, -0.051, 0.0], [-0.0, 0.0, -0.051]], "total_site_moment_bohr_magnetons": 0.0, "start_made_by": "the ideal lattice", "start_angstrom": {"symbols": ["Ta", "Ta", "Ta", "Ta", "Ta", "Ta", "Ta", "Ta", "Ta", "Ta", "Ta", "Ta", "Ta", "Ta", "Ta", "Ta", "Ta", "Ta", "Ta", "Ta", "Ta", "Ta", "Ta", "Ta", "Ta", "Ta", "Ta", "Ta", "Ta", "Ta", "Ta", "Ta", "Ta", "Ta", "Ta", "Ta", "Ta", "Ta", "Ta", "Ta", "Ta", "Ta", "Ta", "Ta", "Ta", "Ta", "Ta", "Ta", "Ta", "Ta", "Ta", "Ta", "Ta", "Ta", "Ta", "Ta", "Ta", "Ta", "Ta", "Ta", "Ta", "Ta", "Ta", "Ta", "Ta", "Ta", "Ta", "Ta", "Ta", "Ta", "Ta", "Ta", "Ta", "Ta", "Ta", "Ta", "Ta", "Ta", "Ta", "Ta", "Ta", "Ta", "Ta", "Ta", "Ta", "Ta", "Ta", "Ta", "Ta", "Ta", "Ta", "Ta", "Ta", "Ta", "Ta", "Ta", "Ta", "Ta", "Ta", "Ta", "Ta", "Ta", "Ta", "Ta", "Ta", "Ta", "Ta", "Ta", "Ta", "Ta", "Ta", "Ta", "Ta", "Ta", "Ta", "Ta", "Ta", "Ta", "Ta", "Ta", "Ta", "Ta", "Ta", "Ta", "Ta", "Ta", "Ta", "Ta"], "cell": [[13.2208, 0.0, 0.0], [0.0, 13.2208, 0.0], [0.0, 0.0, 13.2208]], "positions": [[0.0, 0.0, 0.0], [1.6526, 1.6526, 1.6526], [0.0, 0.0, 3.3052], [1.6526, 1.6526, 4.9578], [0.0, 0.0, 6.6104], [1.6526, 1.6526, 8.263], [0.0, 0.0, 9.9156], [1.6526, 1.6526, 11.5682], [0.0, 3.3052, 0.0], [1.6526, 4.9578, 1.6526], [0.0, 3.3052, 3.3052], [1.6526, 4.9578, 4.9578], [0.0, 3.3052, 6.6104], [1.6526, 4.9578, 8.263], [0.0, 3.3052, 9.9156], [1.6526, 4.9578, 11.5682], [0.0, 6.6104, 0.0], [1.6526, 8.263, 1.6526], [0.0, 6.6104, 3.3052], [1.6526, 8.263, 4.9578], [0.0, 6.6104, 6.6104], [1.6526, 8.263, 8.263], [0.0, 6.6104, 9.9156], [1.6526, 8.263, 11.5682], [0.0, 9.9156, 0.0], [1.6526, 11.5682, 1.6526], [0.0, 9.9156, 3.3052], [1.6526, 11.5682, 4.9578], [0.0, 9.9156, 6.6104], [1.6526, 11.5682, 8.263], [0.0, 9.9156, 9.9156], [1.6526, 11.5682, 11.5682], [3.3052, 0.0, 0.0], [4.9578, 1.6526, 1.6526], [3.3052, 0.0, 3.3052], [4.9578, 1.6526, 4.9578], [3.3052, 0.0, 6.6104], [4.9578, 1.6526, 8.263], [3.3052, 0.0, 9.9156], [4.9578, 1.6526, 11.5682], [3.3052, 3.3052, 0.0], [4.9578, 4.9578, 1.6526], [3.3052, 3.3052, 3.3052], [4.9578, 4.9578, 4.9578], [3.3052, 3.3052, 6.6104], [4.9578, 4.9578, 8.263], [3.3052, 3.3052, 9.9156], [4.9578, 4.9578, 11.5682], [3.3052, 6.6104, 0.0], [4.9578, 8.263, 1.6526], [3.3052, 6.6104, 3.3052], [4.9578, 8.263, 4.9578], [3.3052, 6.6104, 6.6104], [4.9578, 8.263, 8.263], [3.3052, 6.6104, 9.9156], [4.9578, 8.263, 11.5682], [3.3052, 9.9156, 0.0], [4.9578, 11.5682, 1.6526], [3.3052, 9.9156, 3.3052], [4.9578, 11.5682, 4.9578], [3.3052, 9.9156, 6.6104], [4.9578, 11.5682, 8.263], [3.3052, 9.9156, 9.9156], [4.9578, 11.5682, 11.5682], [6.6104, 0.0, 0.0], [8.263, 1.6526, 1.6526], [6.6104, 0.0, 3.3052], [8.263, 1.6526, 4.9578], [6.6104, 0.0, 6.6104], [8.263, 1.6526, 8.263], [6.6104, 0.0, 9.9156], [8.263, 1.6526, 11.5682], [6.6104, 3.3052, 0.0], [8.263, 4.9578, 1.6526], [6.6104, 3.3052, 3.3052], [8.263, 4.9578, 4.9578], [6.6104, 3.3052, 6.6104], [8.263, 4.9578, 8.263], [6.6104, 3.3052, 9.9156], [8.263, 4.9578, 11.5682], [6.6104, 6.6104, 0.0], [8.263, 8.263, 1.6526], [6.6104, 6.6104, 3.3052], [8.263, 8.263, 4.9578], [6.6104, 6.6104, 6.6104], [8.263, 8.263, 8.263], [6.6104, 6.6104, 9.9156], [8.263, 8.263, 11.5682], [6.6104, 9.9156, 0.0], [8.263, 11.5682, 1.6526], [6.6104, 9.9156, 3.3052], [8.263, 11.5682, 4.9578], [6.6104, 9.9156, 6.6104], [8.263, 11.5682, 8.263], [6.6104, 9.9156, 9.9156], [8.263, 11.5682, 11.5682], [9.9156, 0.0, 0.0], [11.5682, 1.6526, 1.6526], [9.9156, 0.0, 3.3052], [11.5682, 1.6526, 4.9578], [9.9156, 0.0, 6.6104], [11.5682, 1.6526, 8.263], [9.9156, 0.0, 9.9156], [11.5682, 1.6526, 11.5682], [9.9156, 3.3052, 0.0], [11.5682, 4.9578, 1.6526], [9.9156, 3.3052, 3.3052], [11.5682, 4.9578, 4.9578], [9.9156, 3.3052, 6.6104], [11.5682, 4.9578, 8.263], [9.9156, 3.3052, 9.9156], [11.5682, 4.9578, 11.5682], [9.9156, 6.6104, 0.0], [11.5682, 8.263, 1.6526], [9.9156, 6.6104, 3.3052], [11.5682, 8.263, 4.9578], [9.9156, 6.6104, 6.6104], [11.5682, 8.263, 8.263], [9.9156, 6.6104, 9.9156], [11.5682, 8.263, 11.5682], [9.9156, 9.9156, 0.0], [11.5682, 11.5682, 1.6526], [9.9156, 9.9156, 3.3052], [11.5682, 11.5682, 4.9578], [9.9156, 9.9156, 6.6104], [11.5682, 11.5682, 8.263], [9.9156, 9.9156, 9.9156], [11.5682, 11.5682, 11.5682]]}, "relaxed_by_dft_angstrom": {"symbols": ["Ta", "Ta", "Ta", "Ta", "Ta", "Ta", "Ta", "Ta", "Ta", "Ta", "Ta", "Ta", "Ta", "Ta", "Ta", "Ta", "Ta", "Ta", "Ta", "Ta", "Ta", "Ta", "Ta", "Ta", "Ta", "Ta", "Ta", "Ta", "Ta", "Ta", "Ta", "Ta", "Ta", "Ta", "Ta", "Ta", "Ta", "Ta", "Ta", "Ta", "Ta", "Ta", "Ta", "Ta", "Ta", "Ta", "Ta", "Ta", "Ta", "Ta", "Ta", "Ta", "Ta", "Ta", "Ta", "Ta", "Ta", "Ta", "Ta", "Ta", "Ta", "Ta", "Ta", "Ta", "Ta", "Ta", "Ta", "Ta", "Ta", "Ta", "Ta", "Ta", "Ta", "Ta", "Ta", "Ta", "Ta", "Ta", "Ta", "Ta", "Ta", "Ta", "Ta", "Ta", "Ta", "Ta", "Ta", "Ta", "Ta", "Ta", "Ta", "Ta", "Ta", "Ta", "Ta", "Ta", "Ta", "Ta", "Ta", "Ta", "Ta", "Ta", "Ta", "Ta", "Ta", "Ta", "Ta", "Ta", "Ta", "Ta", "Ta", "Ta", "Ta", "Ta", "Ta", "Ta", "Ta", "Ta", "Ta", "Ta", "Ta", "Ta", "Ta", "Ta", "Ta", "Ta", "Ta", "Ta"], "cell": [[13.2208, 0.0, 0.0], [0.0, 13.2208, 0.0], [0.0, 0.0, 13.2208]], "positions": [[-0.0, -0.0, -0.0], [1.6526, 1.6526, 1.6526], [-0.0, -0.0, 3.3052], [1.6526, 1.6526, 4.9578], [-0.0, -0.0, 6.6104], [1.6526, 1.6526, 8.263], [-0.0, -0.0, 9.9156], [1.6526, 1.6526, 11.5682], [-0.0, 3.3052, -0.0], [1.6526, 4.9578, 1.6526], [-0.0, 3.3052, 3.3052], [1.6526, 4.9578, 4.9578], [-0.0, 3.3052, 6.6104], [1.6526, 4.9578, 8.263], [-0.0, 3.3052, 9.9156], [1.6526, 4.9578, 11.5682], [-0.0, 6.6104, -0.0], [1.6526, 8.263, 1.6526], [-0.0, 6.6104, 3.3052], [1.6526, 8.263, 4.9578], [-0.0, 6.6104, 6.6104], [1.6526, 8.263, 8.263], [-0.0, 6.6104, 9.9156], [1.6526, 8.263, 11.5682], [-0.0, 9.9156, -0.0], [1.6526, 11.5682, 1.6526], [-0.0, 9.9156, 3.3052], [1.6526, 11.5682, 4.9578], [-0.0, 9.9156, 6.6104], [1.6526, 11.5682, 8.263], [-0.0, 9.9156, 9.9156], [1.6526, 11.5682, 11.5682], [3.3052, -0.0, -0.0], [4.9578, 1.6526, 1.6526], [3.3052, -0.0, 3.3052], [4.9578, 1.6526, 4.9578], [3.3052, -0.0, 6.6104], [4.9578, 1.6526, 8.263], [3.3052, -0.0, 9.9156], [4.9578, 1.6526, 11.5682], [3.3052, 3.3052, -0.0], [4.9578, 4.9578, 1.6526], [3.3052, 3.3052, 3.3052], [4.9578, 4.9578, 4.9578], [3.3052, 3.3052, 6.6104], [4.9578, 4.9578, 8.263], [3.3052, 3.3052, 9.9156], [4.9578, 4.9578, 11.5682], [3.3052, 6.6104, -0.0], [4.9578, 8.263, 1.6526], [3.3052, 6.6104, 3.3052], [4.9578, 8.263, 4.9578], [3.3052, 6.6104, 6.6104], [4.9578, 8.263, 8.263], [3.3052, 6.6104, 9.9156], [4.9578, 8.263, 11.5682], [3.3052, 9.9156, -0.0], [4.9578, 11.5682, 1.6526], [3.3052, 9.9156, 3.3052], [4.9578, 11.5682, 4.9578], [3.3052, 9.9156, 6.6104], [4.9578, 11.5682, 8.263], [3.3052, 9.9156, 9.9156], [4.9578, 11.5682, 11.5682], [6.6104, -0.0, -0.0], [8.263, 1.6526, 1.6526], [6.6104, -0.0, 3.3052], [8.263, 1.6526, 4.9578], [6.6104, -0.0, 6.6104], [8.263, 1.6526, 8.263], [6.6104, -0.0, 9.9156], [8.263, 1.6526, 11.5682], [6.6104, 3.3052, -0.0], [8.263, 4.9578, 1.6526], [6.6104, 3.3052, 3.3052], [8.263, 4.9578, 4.9578], [6.6104, 3.3052, 6.6104], [8.263, 4.9578, 8.263], [6.6104, 3.3052, 9.9156], [8.263, 4.9578, 11.5682], [6.6104, 6.6104, -0.0], [8.263, 8.263, 1.6526], [6.6104, 6.6104, 3.3052], [8.263, 8.263, 4.9578], [6.6104, 6.6104, 6.6104], [8.263, 8.263, 8.263], [6.6104, 6.6104, 9.9156], [8.263, 8.263, 11.5682], [6.6104, 9.9156, -0.0], [8.263, 11.5682, 1.6526], [6.6104, 9.9156, 3.3052], [8.263, 11.5682, 4.9578], [6.6104, 9.9156, 6.6104], [8.263, 11.5682, 8.263], [6.6104, 9.9156, 9.9156], [8.263, 11.5682, 11.5682], [9.9156, -0.0, -0.0], [11.5682, 1.6526, 1.6526], [9.9156, -0.0, 3.3052], [11.5682, 1.6526, 4.9578], [9.9156, -0.0, 6.6104], [11.5682, 1.6526, 8.263], [9.9156, -0.0, 9.9156], [11.5682, 1.6526, 11.5682], [9.9156, 3.3052, -0.0], [11.5682, 4.9578, 1.6526], [9.9156, 3.3052, 3.3052], [11.5682, 4.9578, 4.9578], [9.9156, 3.3052, 6.6104], [11.5682, 4.9578, 8.263], [9.9156, 3.3052, 9.9156], [11.5682, 4.9578, 11.5682], [9.9156, 6.6104, -0.0], [11.5682, 8.263, 1.6526], [9.9156, 6.6104, 3.3052], [11.5682, 8.263, 4.9578], [9.9156, 6.6104, 6.6104], [11.5682, 8.263, 8.263], [9.9156, 6.6104, 9.9156], [11.5682, 8.263, 11.5682], [9.9156, 9.9156, -0.0], [11.5682, 11.5682, 1.6526], [9.9156, 9.9156, 3.3052], [11.5682, 11.5682, 4.9578], [9.9156, 9.9156, 6.6104], [11.5682, 11.5682, 8.263], [9.9156, 9.9156, 9.9156], [11.5682, 11.5682, 11.5682]]}}, {"cell": "grain with one Cd", "site": "in place of one Ta, 14 neighbours at 2.94–3.32 Å and the next at 4.67", "energy_from_the_grain_eV": 0.0, "k_mesh": [4, 4, 4], "energy_eV": -1271195.622922145, "stress_GPa": [[-0.1842, -0.0, -0.0], [-0.0, -0.1842, -0.0], [-0.0, -0.0, -0.1842]], "total_site_moment_bohr_magnetons": 0.0, "start_made_by": "relaxation in the learned potential PET-OMat", "start_angstrom": {"symbols": ["Cd", "Ta", "Ta", "Ta", "Ta", "Ta", "Ta", "Ta", "Ta", "Ta", "Ta", "Ta", "Ta", "Ta", "Ta", "Ta", "Ta", "Ta", "Ta", "Ta", "Ta", "Ta", "Ta", "Ta", "Ta", "Ta", "Ta", "Ta", "Ta", "Ta", "Ta", "Ta", "Ta", "Ta", "Ta", "Ta", "Ta", "Ta", "Ta", "Ta", "Ta", "Ta", "Ta", "Ta", "Ta", "Ta", "Ta", "Ta", "Ta", "Ta", "Ta", "Ta", "Ta", "Ta", "Ta", "Ta", "Ta", "Ta", "Ta", "Ta", "Ta", "Ta", "Ta", "Ta", "Ta", "Ta", "Ta", "Ta", "Ta", "Ta", "Ta", "Ta", "Ta", "Ta", "Ta", "Ta", "Ta", "Ta", "Ta", "Ta", "Ta", "Ta", "Ta", "Ta", "Ta", "Ta", "Ta", "Ta", "Ta", "Ta", "Ta", "Ta", "Ta", "Ta", "Ta", "Ta", "Ta", "Ta", "Ta", "Ta", "Ta", "Ta", "Ta", "Ta", "Ta", "Ta", "Ta", "Ta", "Ta", "Ta", "Ta", "Ta", "Ta", "Ta", "Ta", "Ta", "Ta", "Ta", "Ta", "Ta", "Ta", "Ta", "Ta", "Ta", "Ta", "Ta", "Ta", "Ta"], "cell": [[13.2208, 0.0, 0.0], [0.0, 13.2208, 0.0], [0.0, 0.0, 13.2208]], "positions": [[0.000457, 0.001355, 0.004553], [1.693803, 1.694702, 1.697899], [0.000457, 0.001355, 3.324226], [1.649579, 1.650477, 4.947766], [0.000457, 0.001355, 6.614953], [1.649579, 1.650477, 8.28214], [0.000457, 0.001355, 9.90568], [1.693803, 1.694702, 11.532007], [0.000457, 3.321029, 0.004553], [1.649579, 4.944568, 1.653675], [0.000457, 3.308928, 3.312125], [1.651937, 4.964494, 4.967691], [0.000457, 3.302346, 6.614953], [1.651937, 4.964494, 8.262214], [0.000457, 3.308928, 9.91778], [1.649579, 4.944568, 11.576231], [0.000457, 6.611755, 0.004553], [1.649579, 8.278943, 1.653675], [0.000457, 6.611755, 3.305544], [1.651937, 8.259017, 4.967691], [0.000457, 6.611755, 6.614953], [1.651937, 8.259017, 8.262214], [0.000457, 6.611755, 9.924362], [1.649579, 8.278943, 11.576231], [0.000457, 9.902482, 0.004553], [1.693803, 11.528809, 1.697899], [0.000457, 9.914583, 3.312125], [1.649579, 11.573034, 4.947766], [0.000457, 9.921164, 6.614953], [1.649579, 11.573034, 8.28214], [0.000457, 9.914583, 9.91778], [1.693803, 11.528809, 11.532007], [3.32013, 0.001355, 0.004553], [4.94367, 1.650477, 1.653675], [3.30803, 0.001355, 3.312125], [4.963596, 1.652835, 4.967691], [3.301448, 0.001355, 6.614953], [4.963596, 1.652835, 8.262214], [3.30803, 0.001355, 9.91778], [4.94367, 1.650477, 11.576231], [3.30803, 3.308928, 0.004553], [4.963596, 4.964494, 1.656033], [3.319764, 3.320662, 3.323859], [4.959091, 4.95999, 4.963187], [3.299762, 3.300661, 6.614953], [4.959091, 4.95999, 8.266719], [3.319764, 3.320662, 9.906046], [4.963596, 4.964494, 11.573873], [3.301448, 6.611755, 0.004553], [4.963596, 8.259017, 1.656033], [3.299762, 6.611755, 3.303858], [4.959091, 8.263521, 4.963187], [3.307249, 6.611755, 6.614953], [4.959091, 8.263521, 8.266719], [3.299762, 6.611755, 9.926048], [4.963596, 8.259017, 11.573873], [3.30803, 9.914583, 0.004553], [4.94367, 11.573034, 1.653675], [3.319764, 9.902849, 3.323859], [4.963596, 11.570675, 4.967691], [3.299762, 9.92285, 6.614953], [4.963596, 11.570675, 8.262214], [3.319764, 9.902849, 9.906046], [4.94367, 11.573034, 11.576231], [6.610857, 0.001355, 0.004553], [8.278044, 1.650477, 1.653675], [6.610857, 0.001355, 3.305544], [8.258119, 1.652835, 4.967691], [6.610857, 0.001355, 6.614953], [8.258119, 1.652835, 8.262214], [6.610857, 0.001355, 9.924362], [8.278044, 1.650477, 11.576231], [6.610857, 3.302346, 0.004553], [8.258119, 4.964494, 1.656033], [6.610857, 3.300661, 3.303858], [8.262623, 4.95999, 4.963187], [6.610857, 3.308147, 6.614953], [8.262623, 4.95999, 8.266719], [6.610857, 3.300661, 9.926048], [8.258119, 4.964494, 11.573873], [6.610857, 6.611755, 0.004553], [8.258119, 8.259017, 1.656033], [6.610857, 6.611755, 3.311344], [8.262623, 8.263521, 4.963187], [6.610857, 6.611755, 6.614953], [8.262623, 8.263521, 8.266719], [6.610857, 6.611755, 9.918561], [8.258119, 8.259017, 11.573873], [6.610857, 9.921164, 0.004553], [8.278044, 11.573034, 1.653675], [6.610857, 9.92285, 3.303858], [8.258119, 11.570675, 4.967691], [6.610857, 9.915364, 6.614953], [8.258119, 11.570675, 8.262214], [6.610857, 9.92285, 9.926048], [8.278044, 11.573034, 11.576231], [9.901584, 0.001355, 0.004553], [11.527911, 1.694702, 1.697899], [9.913685, 0.001355, 3.312125], [11.572135, 1.650477, 4.947766], [9.920266, 0.001355, 6.614953], [11.572135, 1.650477, 8.28214], [9.913685, 0.001355, 9.91778], [11.527911, 1.694702, 11.532007], [9.913685, 3.308928, 0.004553], [11.572135, 4.944568, 1.653675], [9.901951, 3.320662, 3.323859], [11.569777, 4.964494, 4.967691], [9.921952, 3.300661, 6.614953], [11.569777, 4.964494, 8.262214], [9.901951, 3.320662, 9.906046], [11.572135, 4.944568, 11.576231], [9.920266, 6.611755, 0.004553], [11.572135, 8.278943, 1.653675], [9.921952, 6.611755, 3.303858], [11.569777, 8.259017, 4.967691], [9.914466, 6.611755, 6.614953], [11.569777, 8.259017, 8.262214], [9.921952, 6.611755, 9.926048], [11.572135, 8.278943, 11.576231], [9.913685, 9.914583, 0.004553], [11.527911, 11.528809, 1.697899], [9.901951, 9.902849, 3.323859], [11.572135, 11.573034, 4.947766], [9.921952, 9.92285, 6.614953], [11.572135, 11.573034, 8.28214], [9.901951, 9.902849, 9.906046], [11.527911, 11.528809, 11.532007]]}, "relaxed_by_dft_angstrom": {"symbols": ["Cd", "Ta", "Ta", "Ta", "Ta", "Ta", "Ta", "Ta", "Ta", "Ta", "Ta", "Ta", "Ta", "Ta", "Ta", "Ta", "Ta", "Ta", "Ta", "Ta", "Ta", "Ta", "Ta", "Ta", "Ta", "Ta", "Ta", "Ta", "Ta", "Ta", "Ta", "Ta", "Ta", "Ta", "Ta", "Ta", "Ta", "Ta", "Ta", "Ta", "Ta", "Ta", "Ta", "Ta", "Ta", "Ta", "Ta", "Ta", "Ta", "Ta", "Ta", "Ta", "Ta", "Ta", "Ta", "Ta", "Ta", "Ta", "Ta", "Ta", "Ta", "Ta", "Ta", "Ta", "Ta", "Ta", "Ta", "Ta", "Ta", "Ta", "Ta", "Ta", "Ta", "Ta", "Ta", "Ta", "Ta", "Ta", "Ta", "Ta", "Ta", "Ta", "Ta", "Ta", "Ta", "Ta", "Ta", "Ta", "Ta", "Ta", "Ta", "Ta", "Ta", "Ta", "Ta", "Ta", "Ta", "Ta", "Ta", "Ta", "Ta", "Ta", "Ta", "Ta", "Ta", "Ta", "Ta", "Ta", "Ta", "Ta", "Ta", "Ta", "Ta", "Ta", "Ta", "Ta", "Ta", "Ta", "Ta", "Ta", "Ta", "Ta", "Ta", "Ta", "Ta", "Ta", "Ta", "Ta"], "cell": [[13.2208, 0.0, 0.0], [0.0, 13.2208, 0.0], [0.0, 0.0, 13.2208]], "positions": [[0.000457, 0.001355, 0.004553], [1.699535, 1.700433, 1.70363], [0.000457, 0.001355, 3.323912], [1.649324, 1.650223, 4.95506], [0.000457, 0.001355, 6.614953], [1.649324, 1.650223, 8.274846], [0.000457, 0.001355, 9.905994], [1.699535, 1.700433, 11.526275], [0.000457, 3.320714, 0.004553], [1.649324, 4.951862, 1.65342], [0.000457, 3.304133, 3.307331], [1.650664, 4.961246, 4.964443], [0.000457, 3.307121, 6.614953], [1.650664, 4.961246, 8.265463], [0.000457, 3.304133, 9.922575], [1.649324, 4.951862, 11.576486], [0.000457, 6.611755, 0.004553], [1.649324, 8.271649, 1.65342], [0.000457, 6.611755, 3.310319], [1.650664, 8.262265, 4.964443], [0.000457, 6.611755, 6.614953], [1.650664, 8.262265, 8.265463], [0.000457, 6.611755, 9.919587], [1.649324, 8.271649, 11.576486], [0.000457, 9.902797, 0.004553], [1.699535, 11.523078, 1.70363], [0.000457, 9.919377, 3.307331], [1.649324, 11.573288, 4.95506], [0.000457, 9.916389, 6.614953], [1.649324, 11.573288, 8.274846], [0.000457, 9.919377, 9.922575], [1.699535, 11.523078, 11.526275], [3.319816, 0.001355, 0.004553], [4.950964, 1.650223, 1.65342], [3.303235, 0.001355, 3.307331], [4.960347, 1.651563, 4.964443], [3.306223, 0.001355, 6.614953], [4.960347, 1.651563, 8.265463], [3.303235, 0.001355, 9.922575], [4.950964, 1.650223, 11.576486], [3.303235, 3.304133, 0.004553], [4.960347, 4.961246, 1.65476], [3.319067, 3.319965, 3.323163], [4.959776, 4.960674, 4.963872], [3.298534, 3.299432, 6.614953], [4.959776, 4.960674, 8.266034], [3.319067, 3.319965, 9.906743], [4.960347, 4.961246, 11.575146], [3.306223, 6.611755, 0.004553], [4.960347, 8.262265, 1.65476], [3.298534, 6.611755, 3.30263], [4.959776, 8.262836, 4.963872], [3.309554, 6.611755, 6.614953], [4.959776, 8.262836, 8.266034], [3.298534, 6.611755, 9.927276], [4.960347, 8.262265, 11.575146], [3.303235, 9.919377, 0.004553], [4.950964, 11.573288, 1.65342], [3.319067, 9.903545, 3.323163], [4.960347, 11.571948, 4.964443], [3.298534, 9.924078, 6.614953], [4.960347, 11.571948, 8.265463], [3.319067, 9.903545, 9.906743], [4.950964, 11.573288, 11.576486], [6.610857, 0.001355, 0.004553], [8.27075, 1.650223, 1.65342], [6.610857, 0.001355, 3.310319], [8.261367, 1.651563, 4.964443], [6.610857, 0.001355, 6.614953], [8.261367, 1.651563, 8.265463], [6.610857, 0.001355, 9.919587], [8.27075, 1.650223, 11.576486], [6.610857, 3.307121, 0.004553], [8.261367, 4.961246, 1.65476], [6.610857, 3.299432, 3.30263], [8.261938, 4.960674, 4.963872], [6.610857, 3.310452, 6.614953], [8.261938, 4.960674, 8.266034], [6.610857, 3.299432, 9.927276], [8.261367, 4.961246, 11.575146], [6.610857, 6.611755, 0.004553], [8.261367, 8.262265, 1.65476], [6.610857, 6.611755, 3.31365], [8.261938, 8.262836, 4.963872], [6.610857, 6.611755, 6.614953], [8.261938, 8.262836, 8.266034], [6.610857, 6.611755, 9.916256], [8.261367, 8.262265, 11.575146], [6.610857, 9.916389, 0.004553], [8.27075, 11.573288, 1.65342], [6.610857, 9.924078, 3.30263], [8.261367, 11.571948, 4.964443], [6.610857, 9.913059, 6.614953], [8.261367, 11.571948, 8.265463], [6.610857, 9.924078, 9.927276], [8.27075, 11.573288, 11.576486], [9.901898, 0.001355, 0.004553], [11.52218, 1.700433, 1.70363], [9.918479, 0.001355, 3.307331], [11.57239, 1.650223, 4.95506], [9.915491, 0.001355, 6.614953], [11.57239, 1.650223, 8.274846], [9.918479, 0.001355, 9.922575], [11.52218, 1.700433, 11.526275], [9.918479, 3.304133, 0.004553], [11.57239, 4.951862, 1.65342], [9.902647, 3.319965, 3.323163], [11.57105, 4.961246, 4.964443], [9.92318, 3.299432, 6.614953], [11.57105, 4.961246, 8.265463], [9.902647, 3.319965, 9.906743], [11.57239, 4.951862, 11.576486], [9.915491, 6.611755, 0.004553], [11.57239, 8.271649, 1.65342], [9.92318, 6.611755, 3.30263], [11.57105, 8.262265, 4.964443], [9.91216, 6.611755, 6.614953], [11.57105, 8.262265, 8.265463], [9.92318, 6.611755, 9.927276], [11.57239, 8.271649, 11.576486], [9.918479, 9.919377, 0.004553], [11.52218, 11.523078, 1.70363], [9.902647, 9.903545, 3.323163], [11.57239, 11.573288, 4.95506], [9.92318, 9.924078, 6.614953], [11.57239, 11.573288, 8.274846], [9.902647, 9.903545, 9.906743], [11.52218, 11.523078, 11.526275]]}}, {"cell": "clean Σ11(332) tilt boundary", "k_mesh": [4, 6, 1], "energy_eV": -795537.3763485311, "stress_GPa": [[-1.1712, 0.0, -0.0], [0.0, -0.2354, -0.0], [-0.0, -0.0, 0.5971]], "total_site_moment_bohr_magnetons": 0.0, "start_made_by": "relaxation in the learned potential PET-OMat", "start_angstrom": {"symbols": ["Ta", "Ta", "Ta", "Ta", "Ta", "Ta", "Ta", "Ta", "Ta", "Ta", "Ta", "Ta", "Ta", "Ta", "Ta", "Ta", "Ta", "Ta", "Ta", "Ta", "Ta", "Ta", "Ta", "Ta", "Ta", "Ta", "Ta", "Ta", "Ta", "Ta", "Ta", "Ta", "Ta", "Ta", "Ta", "Ta", "Ta", "Ta", "Ta", "Ta", "Ta", "Ta", "Ta", "Ta", "Ta", "Ta", "Ta", "Ta", "Ta", "Ta", "Ta", "Ta", "Ta", "Ta", "Ta", "Ta", "Ta", "Ta", "Ta", "Ta", "Ta", "Ta", "Ta", "Ta", "Ta", "Ta", "Ta", "Ta", "Ta", "Ta", "Ta", "Ta", "Ta", "Ta", "Ta", "Ta", "Ta", "Ta", "Ta", "Ta"], "cell": [[9.348517, -0.0, 0.0], [0.0, 5.481054, 0.0], [0.0, 0.0, 28.438871]], "positions": [[5.85317, 3.288017, 21.998238], [8.190299, 1.697845, 22.157247], [5.85317, 0.303761, 23.309575], [8.190299, 4.204985, 23.75922], [5.85317, 2.772866, 24.645534], [8.190299, 1.244891, 25.220324], [5.85317, 5.255271, 26.006333], [8.190299, 3.755041, 26.669525], [5.85317, 2.259734, 27.398179], [8.190299, 0.774273, 28.089296], [1.178911, 4.753083, 0.368578], [3.51604, 3.267622, 1.059695], [1.178911, 1.772315, 1.788349], [3.51604, 0.272085, 2.45154], [1.178911, 4.282465, 3.23755], [3.51604, 2.75449, 3.81234], [1.178911, 1.322371, 4.698653], [3.51604, 5.223596, 5.148298], [1.178911, 3.829511, 6.300626], [3.51604, 2.239339, 6.459635], [5.85317, 0.54749, 20.679071], [3.51604, 4.438372, 20.520062], [5.85317, 3.044288, 19.367734], [3.51604, 1.464458, 18.918089], [5.85317, 0.032339, 18.031776], [3.51604, 3.985418, 17.456985], [5.85317, 2.514744, 16.670976], [3.51604, 1.014514, 16.007784], [5.85317, 5.000261, 15.27913], [3.51604, 3.5148, 14.588013], [5.85317, 2.012556, 13.86986], [3.51604, 0.527095, 13.178743], [5.85317, 4.512842, 12.450089], [3.51604, 3.012612, 11.786898], [5.85317, 1.541938, 11.000888], [3.51604, 5.495017, 10.426098], [5.85317, 4.062898, 9.539785], [3.51604, 2.483068, 9.09014], [5.85317, 1.088984, 7.937812], [3.51604, 4.979866, 7.778803], [1.178911, 3.288017, 21.998238], [3.51604, 1.697845, 22.157247], [1.178911, 0.303761, 23.309575], [3.51604, 4.204985, 23.75922], [1.178911, 2.772866, 24.645534], [3.51604, 1.244891, 25.220324], [1.178911, 5.255271, 26.006333], [3.51604, 3.755041, 26.669525], [1.178911, 2.259734, 27.398179], [3.51604, 0.774273, 28.089296], [5.85317, 4.753083, 0.368578], [8.190299, 3.267622, 1.059695], [5.85317, 1.772315, 1.788349], [8.190299, 0.272085, 2.45154], [5.85317, 4.282465, 3.23755], [8.190299, 2.75449, 3.81234], [5.85317, 1.322371, 4.698653], [8.190299, 5.223596, 5.148298], [5.85317, 3.829511, 6.300626], [8.190299, 2.239339, 6.459635], [1.178911, 0.54749, 20.679071], [8.190299, 4.438372, 20.520062], [1.178911, 3.044288, 19.367734], [8.190299, 1.464458, 18.918089], [1.178911, 0.032339, 18.031776], [8.190299, 3.985418, 17.456985], [1.178911, 2.514744, 16.670976], [8.190299, 1.014514, 16.007784], [1.178911, 5.000261, 15.27913], [8.190299, 3.5148, 14.588013], [1.178911, 2.012556, 13.86986], [8.190299, 0.527095, 13.178743], [1.178911, 4.512842, 12.450089], [8.190299, 3.012612, 11.786898], [1.178911, 1.541938, 11.000888], [8.190299, 5.495017, 10.426098], [1.178911, 4.062898, 9.539785], [8.190299, 2.483068, 9.09014], [1.178911, 1.088984, 7.937812], [8.190299, 4.979866, 7.778803]]}, "relaxed_by_dft_angstrom": {"symbols": ["Ta", "Ta", "Ta", "Ta", "Ta", "Ta", "Ta", "Ta", "Ta", "Ta", "Ta", "Ta", "Ta", "Ta", "Ta", "Ta", "Ta", "Ta", "Ta", "Ta", "Ta", "Ta", "Ta", "Ta", "Ta", "Ta", "Ta", "Ta", "Ta", "Ta", "Ta", "Ta", "Ta", "Ta", "Ta", "Ta", "Ta", "Ta", "Ta", "Ta", "Ta", "Ta", "Ta", "Ta", "Ta", "Ta", "Ta", "Ta", "Ta", "Ta", "Ta", "Ta", "Ta", "Ta", "Ta", "Ta", "Ta", "Ta", "Ta", "Ta", "Ta", "Ta", "Ta", "Ta", "Ta", "Ta", "Ta", "Ta", "Ta", "Ta", "Ta", "Ta", "Ta", "Ta", "Ta", "Ta", "Ta", "Ta", "Ta", "Ta"], "cell": [[9.348517, 0.0, 0.0], [0.0, 5.481054, 0.0], [0.0, 0.0, 28.438871]], "positions": [[5.85317, 3.276907, 22.007312], [8.190299, 1.690925, 22.125969], [5.85317, 0.286751, 23.280063], [8.190299, 4.209502, 23.778379], [5.85317, 2.76092, 24.634595], [8.190299, 1.24872, 25.24678], [5.85317, 5.25203, 25.992654], [8.190299, 3.761861, 26.69059], [5.85317, 2.259478, 27.392755], [8.190299, 0.776285, 28.102519], [1.178911, 4.751072, 0.355355], [3.51604, 3.267878, 1.065118], [1.178911, 1.765496, 1.767283], [3.51604, 0.275326, 2.46522], [1.178911, 4.278636, 3.211094], [3.51604, 2.766436, 3.823278], [1.178911, 1.317854, 4.679494], [3.51604, 5.240605, 5.17781], [1.178911, 3.836431, 6.331905], [3.51604, 2.250449, 6.450561], [5.85317, 0.53638, 20.669997], [3.51604, 4.431452, 20.55134], [5.85317, 3.027278, 19.397246], [3.51604, 1.468975, 18.89893], [5.85317, 0.020393, 18.042714], [3.51604, 3.989247, 17.430529], [5.85317, 2.511503, 16.684655], [3.51604, 1.021334, 15.986719], [5.85317, 5.000005, 15.284554], [3.51604, 3.516812, 14.57479], [5.85317, 2.010545, 13.883083], [3.51604, 0.527351, 13.17332], [5.85317, 4.506023, 12.471155], [3.51604, 3.015853, 11.773218], [5.85317, 1.538109, 11.027344], [3.51604, 5.506963, 10.41516], [5.85317, 4.058381, 9.558944], [3.51604, 2.500078, 9.060628], [5.85317, 1.095904, 7.906533], [3.51604, 4.990976, 7.787877], [1.178911, 3.276907, 22.007312], [3.51604, 1.690925, 22.125969], [1.178911, 0.286751, 23.280063], [3.51604, 4.209502, 23.778379], [1.178911, 2.76092, 24.634595], [3.51604, 1.24872, 25.24678], [1.178911, 5.25203, 25.992654], [3.51604, 3.761861, 26.69059], [1.178911, 2.259478, 27.392755], [3.51604, 0.776285, 28.102519], [5.85317, 4.751072, 0.355355], [8.190299, 3.267878, 1.065118], [5.85317, 1.765496, 1.767283], [8.190299, 0.275326, 2.46522], [5.85317, 4.278636, 3.211094], [8.190299, 2.766436, 3.823278], [5.85317, 1.317854, 4.679494], [8.190299, 5.240605, 5.17781], [5.85317, 3.836431, 6.331905], [8.190299, 2.250449, 6.450561], [1.178911, 0.53638, 20.669997], [8.190299, 4.431452, 20.55134], [1.178911, 3.027278, 19.397246], [8.190299, 1.468975, 18.89893], [1.178911, 0.020393, 18.042714], [8.190299, 3.989247, 17.430529], [1.178911, 2.511503, 16.684655], [8.190299, 1.021334, 15.986719], [1.178911, 5.000005, 15.284554], [8.190299, 3.516812, 14.57479], [1.178911, 2.010545, 13.883083], [8.190299, 0.527351, 13.17332], [1.178911, 4.506023, 12.471155], [8.190299, 3.015853, 11.773218], [1.178911, 1.538109, 11.027344], [8.190299, 5.506963, 10.41516], [1.178911, 4.058381, 9.558944], [8.190299, 2.500078, 9.060628], [1.178911, 1.095904, 7.906533], [8.190299, 4.990976, 7.787877]]}}, {"cell": "Σ11(332) tilt boundary with one Cd", "site": "in place of one Ta, 0.1 Å from site 1, with like sites only 3.05 Å apart, 12 neighbours at 2.73–3.20 Å and the next at 4.41", "energy_from_the_grain_eV": -0.307, "k_mesh": [4, 6, 1], "energy_eV": -793860.8332882046, "stress_GPa": [[-1.1147, -0.0, -0.0], [-0.0, -0.1324, -0.2557], [-0.0, -0.2557, 0.3664]], "total_site_moment_bohr_magnetons": 0.0, "start_made_by": "relaxation in the learned potential PET-OMat", "start_angstrom": {"symbols": ["Ta", "Ta", "Ta", "Ta", "Ta", "Ta", "Ta", "Ta", "Ta", "Ta", "Ta", "Ta", "Ta", "Ta", "Ta", "Ta", "Ta", "Ta", "Ta", "Ta", "Ta", "Ta", "Ta", "Ta", "Ta", "Ta", "Ta", "Ta", "Ta", "Ta", "Ta", "Ta", "Ta", "Ta", "Ta", "Ta", "Ta", "Ta", "Ta", "Ta", "Ta", "Ta", "Ta", "Ta", "Ta", "Ta", "Ta", "Ta", "Ta", "Ta", "Ta", "Ta", "Ta", "Ta", "Ta", "Ta", "Ta", "Ta", "Ta", "Cd", "Ta", "Ta", "Ta", "Ta", "Ta", "Ta", "Ta", "Ta", "Ta", "Ta", "Ta", "Ta", "Ta", "Ta", "Ta", "Ta", "Ta", "Ta", "Ta", "Ta"], "cell": [[9.348517, 0.0, 0.0], [0.0, 5.481054, 0.0], [0.0, 0.0, 28.438871]], "positions": [[5.855529, 3.221218, 21.980373], [8.193998, 1.632576, 22.196226], [5.855835, 0.21076, 23.251114], [8.193998, 4.146712, 23.795981], [5.854491, 2.684455, 24.616248], [8.193998, 1.18312, 25.255935], [5.855357, 5.176041, 25.979328], [8.193998, 3.689996, 26.68655], [5.851196, 2.180391, 27.388378], [8.193998, 0.695375, 28.087257], [1.192631, 4.677791, 0.349704], [3.519739, 3.181237, 1.064522], [1.175965, 1.69, 1.782592], [3.519739, 0.189264, 2.452581], [1.170959, 4.197315, 3.235817], [3.519739, 2.678017, 3.81458], [1.183106, 1.218047, 4.720266], [3.519739, 5.182245, 5.153037], [1.199591, 3.852405, 6.423194], [3.519739, 2.269939, 6.420451], [5.856493, 0.578885, 20.642205], [3.519739, 4.473037, 20.623261], [5.857331, 3.109066, 19.373851], [3.519739, 1.541486, 18.932182], [5.855655, 0.101691, 18.027872], [3.519739, 4.058274, 17.447192], [5.854977, 2.590113, 16.679041], [3.519739, 1.096034, 15.996217], [5.856403, 5.07993, 15.288476], [3.519739, 3.597523, 14.579139], [5.852229, 2.089715, 13.890911], [3.519739, 0.610744, 13.170856], [5.848987, 4.592166, 12.488596], [3.519739, 3.104109, 11.763538], [5.867668, 1.621249, 11.046266], [3.519739, 5.605067, 10.39825], [5.870684, 4.133161, 9.581053], [3.519739, 2.604973, 9.021953], [5.855002, 1.166544, 8.014669], [3.519739, 5.102333, 7.752178], [1.18395, 3.221218, 21.980373], [3.519739, 1.63094, 22.201137], [1.183644, 0.21076, 23.251114], [3.519739, 4.147498, 23.798916], [1.184987, 2.684455, 24.616248], [3.519739, 1.183836, 25.262971], [1.184121, 5.176041, 25.979328], [3.519739, 3.691645, 26.69506], [1.188283, 2.180391, 27.388378], [3.519739, 0.697196, 28.107545], [5.846848, 4.677791, 0.349704], [8.193998, 3.184895, 1.011374], [5.863513, 1.69, 1.782592], [8.193998, 0.170404, 2.442135], [5.86852, 4.197315, 3.235817], [8.193998, 2.64292, 3.699625], [5.856373, 1.218047, 4.720266], [8.193998, 5.065857, 5.109441], [5.839888, 3.852405, 6.423194], [8.193998, 2.166423, 6.402965], [1.182986, 0.578885, 20.642205], [8.193998, 4.472406, 20.623601], [1.182147, 3.109066, 19.373851], [8.193998, 1.539121, 18.931119], [1.183824, 0.101691, 18.027872], [8.193998, 4.057425, 17.44806], [1.184501, 2.590113, 16.679041], [8.193998, 1.095796, 16.000477], [1.183076, 5.07993, 15.288476], [8.193998, 3.596402, 14.584169], [1.187249, 2.089715, 13.890911], [8.193998, 0.611022, 13.184618], [1.190492, 4.592166, 12.488596], [8.193998, 3.110414, 11.806441], [1.17181, 1.621249, 11.046266], [8.193998, 5.591145, 10.390873], [1.168795, 4.133161, 9.581053], [8.193998, 2.581785, 9.107832], [1.184476, 1.166544, 8.014669], [8.193998, 5.017303, 7.766622]]}, "relaxed_by_dft_angstrom": {"symbols": ["Ta", "Ta", "Ta", "Ta", "Ta", "Ta", "Ta", "Ta", "Ta", "Ta", "Ta", "Ta", "Ta", "Ta", "Ta", "Ta", "Ta", "Ta", "Ta", "Ta", "Ta", "Ta", "Ta", "Ta", "Ta", "Ta", "Ta", "Ta", "Ta", "Ta", "Ta", "Ta", "Ta", "Ta", "Ta", "Ta", "Ta", "Ta", "Ta", "Ta", "Ta", "Ta", "Ta", "Ta", "Ta", "Ta", "Ta", "Ta", "Ta", "Ta", "Ta", "Ta", "Ta", "Ta", "Ta", "Ta", "Ta", "Ta", "Ta", "Cd", "Ta", "Ta", "Ta", "Ta", "Ta", "Ta", "Ta", "Ta", "Ta", "Ta", "Ta", "Ta", "Ta", "Ta", "Ta", "Ta", "Ta", "Ta", "Ta", "Ta"], "cell": [[9.348517, 0.0, 0.0], [0.0, 5.481054, 0.0], [0.0, 0.0, 28.438871]], "positions": [[5.854912, 3.24573, 21.989757], [8.193998, 1.662762, 22.169184], [5.855072, 0.237951, 23.265808], [8.193998, 4.161675, 23.793901], [5.853792, 2.707767, 24.623132], [8.193998, 1.197925, 25.243191], [5.855388, 5.193504, 25.983504], [8.193998, 3.705155, 26.680037], [5.852024, 2.1966, 27.391147], [8.193998, 0.704062, 28.081249], [1.188666, 4.683557, 0.34997], [3.519739, 3.195771, 1.073506], [1.181021, 1.696686, 1.785259], [3.519739, 0.19227, 2.457163], [1.172908, 4.197534, 3.23053], [3.519739, 2.67703, 3.814694], [1.182817, 1.221842, 4.734568], [3.519739, 5.201319, 5.141033], [1.168478, 3.845622, 6.386581], [3.519739, 2.334633, 6.442659], [5.856741, 0.556304, 20.659426], [3.519739, 4.452434, 20.58668], [5.859118, 3.072991, 19.381832], [3.519739, 1.513616, 18.922379], [5.854773, 0.074666, 18.03876], [3.519739, 4.044145, 17.441998], [5.85522, 2.573923, 16.685394], [3.519739, 1.089231, 15.995508], [5.856801, 5.072024, 15.29238], [3.519739, 3.594416, 14.57937], [5.856448, 2.090775, 13.885103], [3.519739, 0.609616, 13.170146], [5.854514, 4.587796, 12.479013], [3.519739, 3.098082, 11.775413], [5.861897, 1.611801, 11.035478], [3.519739, 5.57838, 10.402107], [5.867518, 4.123081, 9.585465], [3.519739, 2.584477, 9.062481], [5.860636, 1.159702, 8.044712], [3.519739, 5.122277, 7.746153], [1.184567, 3.24573, 21.989757], [3.519739, 1.658455, 22.177051], [1.184407, 0.237951, 23.265808], [3.519739, 4.166183, 23.795585], [1.185687, 2.707767, 24.623132], [3.519739, 1.20154, 25.258389], [1.184091, 5.193504, 25.983504], [3.519739, 3.706821, 26.694969], [1.187455, 2.1966, 27.391147], [3.519739, 0.712999, 28.109175], [5.850812, 4.683557, 0.34997], [8.193998, 3.19528, 1.017281], [5.858457, 1.696686, 1.785259], [8.193998, 0.178986, 2.435286], [5.86657, 4.197534, 3.23053], [8.193998, 2.637332, 3.715955], [5.856661, 1.221842, 4.734568], [8.193998, 5.0599, 5.081045], [5.871, 3.845622, 6.386581], [8.193998, 2.151005, 6.4067], [1.182737, 0.556304, 20.659426], [8.193998, 4.451107, 20.59252], [1.180361, 3.072991, 19.381832], [8.193998, 1.508234, 18.920752], [1.184706, 0.074666, 18.03876], [8.193998, 4.038595, 17.442731], [1.184259, 2.573923, 16.685394], [8.193998, 1.086015, 16.00411], [1.182678, 5.072024, 15.29238], [8.193998, 3.59693, 14.588077], [1.18303, 2.090775, 13.885103], [8.193998, 0.60491, 13.180494], [1.184964, 4.587796, 12.479013], [8.193998, 3.102741, 11.805899], [1.177582, 1.611801, 11.035478], [8.193998, 5.582578, 10.389245], [1.171961, 4.123081, 9.585465], [8.193998, 2.566048, 9.101904], [1.178842, 1.159702, 8.044712], [8.193998, 5.013733, 7.755119]]}}, {"cell": "Σ11(332) tilt boundary with one Cd", "site": "in place of one Ta, with the grains slid, 14 neighbours at 2.91–3.51 Å and the next at 4.10", "energy_from_the_grain_eV": -0.072, "k_mesh": [4, 6, 1], "energy_eV": -793860.5978842417, "stress_GPa": [[-1.4956, -0.0, -0.0], [-0.0, -0.3103, 0.2371], [-0.0, 0.2371, 0.2853]], "total_site_moment_bohr_magnetons": 0.0, "start_made_by": "relaxation in the learned potential PET-OMat", "start_angstrom": {"symbols": ["Ta", "Ta", "Ta", "Ta", "Ta", "Ta", "Ta", "Ta", "Ta", "Ta", "Ta", "Ta", "Cd", "Ta", "Ta", "Ta", "Ta", "Ta", "Ta", "Ta", "Ta", "Ta", "Ta", "Ta", "Ta", "Ta", "Ta", "Ta", "Ta", "Ta", "Ta", "Ta", "Ta", "Ta", "Ta", "Ta", "Ta", "Ta", "Ta", "Ta", "Ta", "Ta", "Ta", "Ta", "Ta", "Ta", "Ta", "Ta", "Ta", "Ta", "Ta", "Ta", "Ta", "Ta", "Ta", "Ta", "Ta", "Ta", "Ta", "Ta", "Ta", "Ta", "Ta", "Ta", "Ta", "Ta", "Ta", "Ta", "Ta", "Ta", "Ta", "Ta", "Ta", "Ta", "Ta", "Ta", "Ta", "Ta", "Ta", "Ta"], "cell": [[9.348517, 0.0, 0.0], [0.0, 5.481054, 0.0], [0.0, 0.0, 28.438871]], "positions": [[5.856872, 2.516169, 21.749469], [8.194285, 1.019393, 22.37311], [5.856872, -0.482452, 23.099934], [8.188823, 3.534431, 23.840099], [5.856872, 2.017211, 24.52495], [8.194911, 0.550031, 25.2609], [5.856872, 4.526784, 25.922498], [8.200959, 3.036911, 26.651091], [5.856872, 1.565673, 27.412151], [8.176381, 0.017841, 27.99153], [1.182613, 4.043486, 0.40111], [3.610566, 2.505417, 0.884989], [1.182613, 1.256823, 1.928786], [3.462828, -0.517109, 2.211737], [1.182613, 3.93048, 3.799739], [3.473335, 2.234384, 3.568469], [1.182613, 1.260263, 5.254578], [3.588141, 5.20514, 4.863411], [1.182613, 4.275437, 6.809313], [3.507819, 2.750306, 6.164581], [5.856872, 0.031261, 20.372526], [3.519031, 3.98869, 20.986123], [5.856872, 3.035741, 19.076024], [3.519884, 1.478166, 19.474684], [5.856872, 0.54167, 17.74954], [3.519714, 4.448156, 17.864944], [5.856872, 3.286036, 16.433175], [3.519654, 1.705251, 16.237484], [5.856872, 5.782627, 15.115135], [3.519641, 4.204331, 14.646405], [5.856872, 2.766555, 13.787671], [3.520333, 1.238923, 13.195431], [5.856872, 5.242058, 12.435767], [3.520099, 3.749859, 11.740217], [5.856872, 2.248377, 11.050343], [3.520211, 6.257378, 10.322664], [5.856872, 4.74124, 9.635156], [3.525601, 3.273716, 8.898621], [5.856872, 1.770351, 8.168236], [3.52198, 5.75497, 7.545557], [1.182613, 2.515747, 21.751481], [3.519458, 1.019393, 22.37311], [1.182613, -0.487051, 23.10291], [3.524921, 3.534431, 23.840099], [1.182613, 2.013607, 24.522655], [3.518832, 0.550031, 25.2609], [1.182613, 4.517532, 25.951129], [3.512785, 3.036911, 26.651091], [1.182613, 1.542033, 27.355504], [3.537362, 0.017841, 27.99153], [5.856872, 4.105195, 0.392308], [8.103177, 2.505417, 0.884989], [5.856872, 1.023026, 2.08193], [8.250916, -0.517109, 2.211737], [5.856872, 3.739614, 3.49962], [8.240408, 2.234384, 3.568469], [5.856872, 1.33377, 5.261882], [8.125603, 5.20514, 4.863411], [5.856872, 4.279852, 6.778113], [8.205924, 2.750306, 6.164581], [1.182613, 0.031301, 20.374851], [8.194712, 3.98869, 20.986123], [1.182613, 3.035984, 19.077148], [8.193859, 1.478166, 19.474684], [1.182613, 0.541645, 17.751414], [8.194029, 4.448156, 17.864944], [1.182613, 3.28568, 16.433707], [8.19409, 1.705251, 16.237484], [1.182613, 5.782189, 15.116619], [8.194102, 4.204331, 14.646405], [1.182613, 2.765391, 13.787706], [8.19341, 1.238923, 13.195431], [1.182613, 5.241634, 12.436601], [8.193645, 3.749859, 11.740217], [1.182613, 2.246317, 11.051896], [8.193532, 6.257378, 10.322664], [1.182613, 4.734289, 9.639244], [8.188142, 3.273716, 8.898621], [1.182613, 1.762031, 8.169585], [8.191763, 5.75497, 7.545557]]}, "relaxed_by_dft_angstrom": {"symbols": ["Ta", "Ta", "Ta", "Ta", "Ta", "Ta", "Ta", "Ta", "Ta", "Ta", "Ta", "Ta", "Cd", "Ta", "Ta", "Ta", "Ta", "Ta", "Ta", "Ta", "Ta", "Ta", "Ta", "Ta", "Ta", "Ta", "Ta", "Ta", "Ta", "Ta", "Ta", "Ta", "Ta", "Ta", "Ta", "Ta", "Ta", "Ta", "Ta", "Ta", "Ta", "Ta", "Ta", "Ta", "Ta", "Ta", "Ta", "Ta", "Ta", "Ta", "Ta", "Ta", "Ta", "Ta", "Ta", "Ta", "Ta", "Ta", "Ta", "Ta", "Ta", "Ta", "Ta", "Ta", "Ta", "Ta", "Ta", "Ta", "Ta", "Ta", "Ta", "Ta", "Ta", "Ta", "Ta", "Ta", "Ta", "Ta", "Ta", "Ta"], "cell": [[9.348517, 0.0, 0.0], [0.0, 5.481054, 0.0], [0.0, 0.0, 28.438871]], "positions": [[5.856872, 2.527364, 21.726243], [8.194933, 1.038362, 22.423732], [5.856872, -0.45934, 23.125056], [8.188365, 3.539673, 23.83191], [5.856872, 2.033363, 24.522024], [8.190725, 0.559578, 25.244899], [5.856872, 4.528175, 25.91944], [8.199661, 3.054337, 26.641639], [5.856872, 1.570176, 27.396102], [8.172304, 0.05855, 28.014078], [1.182613, 4.04551, 0.385217], [3.62071, 2.559093, 0.905111], [1.182613, 1.2444, 1.884741], [3.486594, -0.499858, 2.223482], [1.182613, 3.940481, 3.779326], [3.467765, 2.231705, 3.560589], [1.182613, 1.235549, 5.254662], [3.585828, 5.183595, 4.825928], [1.182613, 4.250368, 6.787059], [3.516126, 2.724343, 6.169704], [5.856872, 0.034421, 20.371661], [3.519346, 4.002512, 20.977088], [5.856872, 3.035106, 19.019556], [3.519945, 1.479229, 19.511013], [5.856872, 0.538353, 17.745679], [3.519595, 4.437591, 17.861], [5.856872, 3.275432, 16.412172], [3.519811, 1.68703, 16.28567], [5.856872, 5.760304, 15.139877], [3.519038, 4.200448, 14.639564], [5.856872, 2.748703, 13.787083], [3.518308, 1.235801, 13.173137], [5.856872, 5.236608, 12.431112], [3.518297, 3.743497, 11.732647], [5.856872, 2.24074, 11.031098], [3.517413, 6.234842, 10.323858], [5.856872, 4.733308, 9.639351], [3.522632, 3.24307, 8.923436], [5.856872, 1.738297, 8.221069], [3.52483, 5.725732, 7.531895], [1.182613, 2.527152, 21.729745], [3.51881, 1.038362, 22.423732], [1.182613, -0.461836, 23.129327], [3.525379, 3.539673, 23.83191], [1.182613, 2.035374, 24.515495], [3.523019, 0.559578, 25.244899], [1.182613, 4.538815, 25.947096], [3.514083, 3.054337, 26.641639], [1.182613, 1.577695, 27.319636], [3.541439, 0.05855, 28.014078], [5.856872, 4.138036, 0.377749], [8.093034, 2.559093, 0.905111], [5.856872, 1.08607, 2.08475], [8.227149, -0.499858, 2.223482], [5.856872, 3.762155, 3.551784], [8.245978, 2.231705, 3.560589], [5.856872, 1.324821, 5.300358], [8.127915, 5.183595, 4.825928], [5.856872, 4.250677, 6.789689], [8.197617, 2.724343, 6.169704], [1.182613, 0.032919, 20.374496], [8.194398, 4.002512, 20.977088], [1.182613, 3.041959, 19.019982], [8.193799, 1.479229, 19.511013], [1.182613, 0.541489, 17.751106], [8.194148, 4.437591, 17.861], [1.182613, 3.271252, 16.411875], [8.193932, 1.68703, 16.28567], [1.182613, 5.759065, 15.144097], [8.194706, 4.200448, 14.639564], [1.182613, 2.747429, 13.787667], [8.195435, 1.235801, 13.173137], [1.182613, 5.234257, 12.430345], [8.195446, 3.743497, 11.732647], [1.182613, 2.240023, 11.027896], [8.19633, 6.234842, 10.323858], [1.182613, 4.724712, 9.628841], [8.191112, 3.24307, 8.923436], [1.182613, 1.730308, 8.205279], [8.188913, 5.725732, 7.531895]]}}, {"cell": "clean Σ5(310) tilt boundary", "k_mesh": [3, 3, 2], "energy_eV": -1073966.1591123475, "stress_GPa": [[4.445, -0.6152, -0.0], [-0.6152, 2.4712, -0.0], [-0.0, -0.0, -0.3537]], "total_site_moment_bohr_magnetons": 0.0, "start_made_by": "relaxation in the learned potential PET-OMat", "start_angstrom": {"symbols": ["Ta", "Ta", "Ta", "Ta", "Ta", "Ta", "Ta", "Ta", "Ta", "Ta", "Ta", "Ta", "Ta", "Ta", "Ta", "Ta", "Ta", "Ta", "Ta", "Ta", "Ta", "Ta", "Ta", "Ta", "Ta", "Ta", "Ta", "Ta", "Ta", "Ta", "Ta", "Ta", "Ta", "Ta", "Ta", "Ta", "Ta", "Ta", "Ta", "Ta", "Ta", "Ta", "Ta", "Ta", "Ta", "Ta", "Ta", "Ta", "Ta", "Ta", "Ta", "Ta", "Ta", "Ta", "Ta", "Ta", "Ta", "Ta", "Ta", "Ta", "Ta", "Ta", "Ta", "Ta", "Ta", "Ta", "Ta", "Ta", "Ta", "Ta", "Ta", "Ta", "Ta", "Ta", "Ta", "Ta", "Ta", "Ta", "Ta", "Ta", "Ta", "Ta", "Ta", "Ta", "Ta", "Ta", "Ta", "Ta", "Ta", "Ta", "Ta", "Ta", "Ta", "Ta", "Ta", "Ta", "Ta", "Ta", "Ta", "Ta", "Ta", "Ta", "Ta", "Ta", "Ta", "Ta", "Ta", "Ta"], "cell": [[9.9156, 0.0, 0.0], [0.0, 10.45196, 0.0], [0.0, 0.0, 19.384134]], "positions": [[1.905677, 3.169323, 15.113275], [3.270764, 1.072866, 16.340495], [3.306898, 4.195458, 17.277204], [1.675744, 2.128927, 18.342843], [9.922451, 0.007897, 19.390489], [3.295758, 3.112848, 1.054], [1.664604, 1.046316, 2.11964], [1.700738, 4.168909, 3.056348], [3.065825, 2.072451, 4.283569], [1.079377, 0.556333, 13.975636], [4.097064, 3.685856, 12.748415], [2.480598, 1.582468, 11.811707], [2.502044, 4.741917, 10.746067], [0.833151, 2.620887, 9.698422], [2.469458, 0.499858, 8.650776], [2.490904, 3.659306, 7.585136], [0.874438, 1.555919, 6.648428], [3.892125, 4.685441, 5.421208], [3.558277, 8.395303, 15.113275], [4.923364, 6.298846, 16.340495], [4.959498, 9.421438, 17.277204], [3.328344, 7.354907, 18.342843], [1.659451, 5.233877, 19.390489], [4.948358, 8.338828, 1.054], [3.317204, 6.272296, 2.11964], [3.353338, 9.394889, 3.056348], [4.718425, 7.298431, 4.283569], [2.731977, 5.782313, 13.975636], [5.749664, 8.911836, 12.748415], [4.133198, 6.808448, 11.811707], [4.154644, 9.967897, 10.746067], [2.485751, 7.846867, 9.698422], [4.122058, 5.725838, 8.650776], [4.143504, 8.885286, 7.585136], [2.527038, 6.781899, 6.648428], [5.544725, 9.911421, 5.421208], [5.210877, 3.169323, 15.113275], [6.575964, 1.072866, 16.340495], [6.612098, 4.195458, 17.277204], [4.980944, 2.128927, 18.342843], [3.312051, 0.007897, 19.390489], [6.600958, 3.112848, 1.054], [4.969804, 1.046316, 2.11964], [5.005938, 4.168909, 3.056348], [6.371025, 2.072451, 4.283569], [4.384577, 0.556333, 13.975636], [7.402264, 3.685856, 12.748415], [5.785798, 1.582468, 11.811707], [5.807244, 4.741917, 10.746067], [4.138351, 2.620887, 9.698422], [5.774658, 0.499858, 8.650776], [5.796104, 3.659306, 7.585136], [4.179638, 1.555919, 6.648428], [7.197325, 4.685441, 5.421208], [6.863477, 8.395303, 15.113275], [8.228564, 6.298846, 16.340495], [8.264698, 9.421438, 17.277204], [6.633544, 7.354907, 18.342843], [4.964651, 5.233877, 19.390489], [8.253558, 8.338828, 1.054], [6.622404, 6.272296, 2.11964], [6.658538, 9.394889, 3.056348], [8.023625, 7.298431, 4.283569], [6.037177, 5.782313, 13.975636], [9.054864, 8.911836, 12.748415], [7.438398, 6.808448, 11.811707], [7.459844, 9.967897, 10.746067], [5.790951, 7.846867, 9.698422], [7.427258, 5.725838, 8.650776], [7.448704, 8.885286, 7.585136], [5.832238, 6.781899, 6.648428], [8.849925, 9.911421, 5.421208], [8.516077, 3.169323, 15.113275], [9.881164, 1.072866, 16.340495], [9.917298, 4.195458, 17.277204], [8.286144, 2.128927, 18.342843], [6.617251, 0.007897, 19.390489], [9.906158, 3.112848, 1.054], [8.275004, 1.046316, 2.11964], [8.311138, 4.168909, 3.056348], [9.676225, 2.072451, 4.283569], [7.689777, 0.556333, 13.975636], [0.791864, 3.685856, 12.748415], [9.090998, 1.582468, 11.811707], [9.112444, 4.741917, 10.746067], [7.443551, 2.620887, 9.698422], [9.079858, 0.499858, 8.650776], [9.101304, 3.659306, 7.585136], [7.484838, 1.555919, 6.648428], [0.586925, 4.685441, 5.421208], [0.253077, 8.395303, 15.113275], [1.618164, 6.298846, 16.340495], [1.654298, 9.421438, 17.277204], [0.023144, 7.354907, 18.342843], [8.269851, 5.233877, 19.390489], [1.643158, 8.338828, 1.054], [9.927604, 6.272296, 2.11964], [0.048138, 9.394889, 3.056348], [1.413225, 7.298431, 4.283569], [9.342377, 5.782313, 13.975636], [2.444464, 8.911836, 12.748415], [0.827998, 6.808448, 11.811707], [0.849444, 9.967897, 10.746067], [9.096151, 7.846867, 9.698422], [0.816858, 5.725838, 8.650776], [0.838304, 8.885286, 7.585136], [9.137438, 6.781899, 6.648428], [2.239525, 9.911421, 5.421208]]}, "relaxed_by_dft_angstrom": {"symbols": ["Ta", "Ta", "Ta", "Ta", "Ta", "Ta", "Ta", "Ta", "Ta", "Ta", "Ta", "Ta", "Ta", "Ta", "Ta", "Ta", "Ta", "Ta", "Ta", "Ta", "Ta", "Ta", "Ta", "Ta", "Ta", "Ta", "Ta", "Ta", "Ta", "Ta", "Ta", "Ta", "Ta", "Ta", "Ta", "Ta", "Ta", "Ta", "Ta", "Ta", "Ta", "Ta", "Ta", "Ta", "Ta", "Ta", "Ta", "Ta", "Ta", "Ta", "Ta", "Ta", "Ta", "Ta", "Ta", "Ta", "Ta", "Ta", "Ta", "Ta", "Ta", "Ta", "Ta", "Ta", "Ta", "Ta", "Ta", "Ta", "Ta", "Ta", "Ta", "Ta", "Ta", "Ta", "Ta", "Ta", "Ta", "Ta", "Ta", "Ta", "Ta", "Ta", "Ta", "Ta", "Ta", "Ta", "Ta", "Ta", "Ta", "Ta", "Ta", "Ta", "Ta", "Ta", "Ta", "Ta", "Ta", "Ta", "Ta", "Ta", "Ta", "Ta", "Ta", "Ta", "Ta", "Ta", "Ta", "Ta"], "cell": [[9.9156, 0.0, 0.0], [0.0, 10.45196, 0.0], [0.0, 0.0, 19.384134]], "positions": [[1.894236, 3.07881, 15.076923], [3.283706, 1.064273, 16.367725], [3.313852, 4.16955, 17.258926], [1.668382, 2.124021, 18.364263], [9.922451, 0.007897, 19.390489], [3.30312, 3.117753, 1.03258], [1.65765, 1.072225, 2.137918], [1.687796, 4.177501, 3.029118], [3.077266, 2.162964, 4.31992], [1.067936, 0.46582, 14.011987], [4.110006, 3.677263, 12.721185], [2.487552, 1.55656, 11.829985], [2.494682, 4.737011, 10.724647], [0.833151, 2.620887, 9.698422], [2.47682, 0.504763, 8.672196], [2.48395, 3.685215, 7.566859], [0.861496, 1.564511, 6.675658], [3.903566, 4.775954, 5.384856], [3.546836, 8.30479, 15.076923], [4.936306, 6.290253, 16.367725], [4.966452, 9.39553, 17.258926], [3.320982, 7.350001, 18.364263], [1.659451, 5.233877, 19.390489], [4.95572, 8.343733, 1.03258], [3.31025, 6.298205, 2.137918], [3.340396, 9.403481, 3.029118], [4.729866, 7.388944, 4.31992], [2.720536, 5.6918, 14.011987], [5.762606, 8.903243, 12.721185], [4.140152, 6.78254, 11.829985], [4.147282, 9.962991, 10.724647], [2.485751, 7.846867, 9.698422], [4.12942, 5.730743, 8.672196], [4.13655, 8.911195, 7.566859], [2.514096, 6.790491, 6.675658], [5.556166, 10.001934, 5.384856], [5.199436, 3.07881, 15.076923], [6.588906, 1.064273, 16.367725], [6.619052, 4.16955, 17.258926], [4.973582, 2.124021, 18.364263], [3.312051, 0.007897, 19.390489], [6.60832, 3.117753, 1.03258], [4.96285, 1.072225, 2.137918], [4.992996, 4.177501, 3.029118], [6.382466, 2.162964, 4.31992], [4.373136, 0.46582, 14.011987], [7.415206, 3.677263, 12.721185], [5.792752, 1.55656, 11.829985], [5.799882, 4.737011, 10.724647], [4.138351, 2.620887, 9.698422], [5.78202, 0.504763, 8.672196], [5.78915, 3.685215, 7.566859], [4.166696, 1.564511, 6.675658], [7.208766, 4.775954, 5.384856], [6.852036, 8.30479, 15.076923], [8.241506, 6.290253, 16.367725], [8.271652, 9.39553, 17.258926], [6.626182, 7.350001, 18.364263], [4.964651, 5.233877, 19.390489], [8.26092, 8.343733, 1.03258], [6.61545, 6.298205, 2.137918], [6.645596, 9.403481, 3.029118], [8.035066, 7.388944, 4.31992], [6.025736, 5.6918, 14.011987], [9.067806, 8.903243, 12.721185], [7.445352, 6.78254, 11.829985], [7.452482, 9.962991, 10.724647], [5.790951, 7.846867, 9.698422], [7.43462, 5.730743, 8.672196], [7.44175, 8.911195, 7.566859], [5.819296, 6.790491, 6.675658], [8.861366, 10.001934, 5.384856], [8.504636, 3.07881, 15.076923], [9.894106, 1.064273, 16.367725], [9.924252, 4.16955, 17.258926], [8.278782, 2.124021, 18.364263], [6.617251, 0.007897, 19.390489], [9.91352, 3.117753, 1.03258], [8.26805, 1.072225, 2.137918], [8.298196, 4.177501, 3.029118], [9.687666, 2.162964, 4.31992], [7.678336, 0.46582, 14.011987], [0.804806, 3.677263, 12.721185], [9.097952, 1.55656, 11.829985], [9.105082, 4.737011, 10.724647], [7.443551, 2.620887, 9.698422], [9.08722, 0.504763, 8.672196], [9.09435, 3.685215, 7.566859], [7.471896, 1.564511, 6.675658], [0.598366, 4.775954, 5.384856], [0.241636, 8.30479, 15.076923], [1.631106, 6.290253, 16.367725], [1.661252, 9.39553, 17.258926], [0.015782, 7.350001, 18.364263], [8.269851, 5.233877, 19.390489], [1.65052, 8.343733, 1.03258], [9.92065, 6.298205, 2.137918], [0.035196, 9.403481, 3.029118], [1.424666, 7.388944, 4.31992], [9.330936, 5.6918, 14.011987], [2.457406, 8.903243, 12.721185], [0.834952, 6.78254, 11.829985], [0.842082, 9.962991, 10.724647], [9.096151, 7.846867, 9.698422], [0.82422, 5.730743, 8.672196], [0.83135, 8.911195, 7.566859], [9.124496, 6.790491, 6.675658], [2.250966, 10.001934, 5.384856]]}}, {"cell": "Σ5(310) tilt boundary with one Cd", "site": "in place of one Ta, 0.1 Å from site 2, 13 neighbours at 2.77–3.65 Å and the next at 4.49", "energy_from_the_grain_eV": -0.22, "k_mesh": [3, 3, 2], "energy_eV": -1072289.5280884746, "stress_GPa": [[3.9223, -0.3989, 0.0923], [-0.3989, 1.9982, 0.0202], [0.0923, 0.0202, -0.5876]], "total_site_moment_bohr_magnetons": 0.0, "start_made_by": "relaxation in the learned potential PET-OMat", "start_angstrom": {"symbols": ["Ta", "Ta", "Ta", "Ta", "Ta", "Ta", "Ta", "Ta", "Ta", "Ta", "Ta", "Ta", "Ta", "Ta", "Ta", "Ta", "Cd", "Ta", "Ta", "Ta", "Ta", "Ta", "Ta", "Ta", "Ta", "Ta", "Ta", "Ta", "Ta", "Ta", "Ta", "Ta", "Ta", "Ta", "Ta", "Ta", "Ta", "Ta", "Ta", "Ta", "Ta", "Ta", "Ta", "Ta", "Ta", "Ta", "Ta", "Ta", "Ta", "Ta", "Ta", "Ta", "Ta", "Ta", "Ta", "Ta", "Ta", "Ta", "Ta", "Ta", "Ta", "Ta", "Ta", "Ta", "Ta", "Ta", "Ta", "Ta", "Ta", "Ta", "Ta", "Ta", "Ta", "Ta", "Ta", "Ta", "Ta", "Ta", "Ta", "Ta", "Ta", "Ta", "Ta", "Ta", "Ta", "Ta", "Ta", "Ta", "Ta", "Ta", "Ta", "Ta", "Ta", "Ta", "Ta", "Ta", "Ta", "Ta", "Ta", "Ta", "Ta", "Ta", "Ta", "Ta", "Ta", "Ta", "Ta", "Ta"], "cell": [[9.9156, 0.0, 0.0], [0.0, 10.45196, 0.0], [0.0, 0.0, 19.384134]], "positions": [[1.906391, 3.075554, 15.083998], [3.284209, 1.061573, 16.377259], [3.310434, 4.170048, 17.267428], [1.663848, 2.123188, 18.364642], [9.917608, 0.004707, 19.387611], [3.301576, 3.114215, 1.047151], [1.634279, 1.087563, 2.145914], [1.69036, 4.15069, 3.057121], [3.215703, 2.115186, 4.258905], [1.076632, 0.46848, 14.023521], [4.10955, 3.678209, 12.726337], [2.483474, 1.557053, 11.828317], [2.490515, 4.729652, 10.723515], [0.836436, 2.622455, 9.731378], [2.529417, 0.463087, 8.762739], [2.480318, 3.727654, 7.577391], [0.863853, 1.541284, 6.670527], [3.856507, 4.805399, 5.384739], [3.55441, 8.305234, 15.085127], [4.934572, 6.28777, 16.37371], [4.966149, 9.393242, 17.26388], [3.317529, 7.346697, 18.36854], [1.654559, 5.231005, 19.390749], [4.960165, 8.337718, 1.030616], [3.310107, 6.280911, 2.144326], [3.330173, 9.427833, 3.004339], [4.627731, 7.462775, 4.35833], [2.729217, 5.689995, 14.024172], [5.767894, 8.90415, 12.733474], [4.139964, 6.777053, 11.838716], [4.159613, 9.953911, 10.755627], [2.489088, 7.856673, 9.711733], [4.147565, 5.744966, 8.679305], [4.163067, 8.901777, 7.578473], [2.502202, 6.807447, 6.704968], [5.505958, 10.0821, 5.367401], [5.194863, 3.087229, 15.082589], [6.585311, 1.064447, 16.365885], [6.615145, 4.169036, 17.262355], [4.970303, 2.123957, 18.364929], [3.305167, 0.00607, 19.389924], [6.594539, 3.121074, 1.022249], [4.988399, 1.064929, 2.131045], [4.994373, 4.168047, 3.05155], [6.465199, 2.155001, 4.291854], [4.36228, 0.475483, 14.019551], [7.41514, 3.679857, 12.730238], [5.796629, 1.559408, 11.848703], [5.798438, 4.739137, 10.734122], [4.136317, 2.625802, 9.701252], [5.790211, 0.514669, 8.684426], [5.777395, 3.698214, 7.565405], [4.149866, 1.580591, 6.715669], [7.316661, 4.743293, 5.43531], [6.856806, 8.306022, 15.084152], [8.239438, 6.28795, 16.375697], [8.26905, 9.395879, 17.260956], [6.621413, 7.348752, 18.370472], [4.956404, 5.234201, 19.399239], [8.256269, 8.335668, 1.037922], [6.588613, 6.31059, 2.153287], [6.646949, 9.371451, 3.050677], [8.106041, 7.360454, 4.311686], [6.025019, 5.699643, 14.018126], [9.068376, 8.897372, 12.737212], [7.449568, 6.780173, 11.833633], [7.445321, 9.957054, 10.747224], [5.795871, 7.842095, 9.704278], [7.416792, 5.7536, 8.677282], [7.439816, 8.940207, 7.555044], [5.837085, 6.785374, 6.639972], [8.78632, 10.017942, 5.321064], [8.50174, 3.085815, 15.08431], [9.891519, 1.06387, 16.36669], [9.925207, 4.167243, 17.262268], [8.276133, 2.123915, 18.356321], [6.613312, 0.003404, 19.386008], [9.916003, 3.116101, 1.034857], [8.262538, 1.058087, 2.115919], [8.26195, 4.203907, 2.993769], [9.665476, 2.235953, 4.221478], [7.690051, 0.472291, 14.020907], [0.802573, 3.681891, 12.743732], [9.101664, 1.556009, 11.831764], [9.108806, 4.730915, 10.727899], [7.439147, 2.624602, 9.714565], [9.056446, 0.497043, 8.731278], [9.08007, 3.742112, 7.624955], [7.486089, 1.591189, 6.688351], [0.510373, 4.826293, 5.365345], [0.242719, 8.307337, 15.085791], [1.630834, 6.288466, 16.37143], [1.659395, 9.394337, 17.263771], [0.012556, 7.348304, 18.366193], [8.264239, 5.233619, 19.386152], [1.637182, 8.335446, 1.026768], [9.930116, 6.292237, 2.13054], [0.039856, 9.407616, 3.034047], [1.460343, 7.376948, 4.314487], [9.324642, 5.700656, 14.018753], [2.455202, 8.893572, 12.743276], [0.837561, 6.778102, 11.8428], [0.845264, 9.959373, 10.741124], [9.10032, 7.869357, 9.698956], [0.828093, 5.733514, 8.69779], [0.836132, 8.94182, 7.576116], [9.137683, 6.824442, 6.71207], [2.375274, 9.897447, 5.418219]]}, "relaxed_by_dft_angstrom": {"symbols": ["Ta", "Ta", "Ta", "Ta", "Ta", "Ta", "Ta", "Ta", "Ta", "Ta", "Ta", "Ta", "Ta", "Ta", "Ta", "Ta", "Cd", "Ta", "Ta", "Ta", "Ta", "Ta", "Ta", "Ta", "Ta", "Ta", "Ta", "Ta", "Ta", "Ta", "Ta", "Ta", "Ta", "Ta", "Ta", "Ta", "Ta", "Ta", "Ta", "Ta", "Ta", "Ta", "Ta", "Ta", "Ta", "Ta", "Ta", "Ta", "Ta", "Ta", "Ta", "Ta", "Ta", "Ta", "Ta", "Ta", "Ta", "Ta", "Ta", "Ta", "Ta", "Ta", "Ta", "Ta", "Ta", "Ta", "Ta", "Ta", "Ta", "Ta", "Ta", "Ta", "Ta", "Ta", "Ta", "Ta", "Ta", "Ta", "Ta", "Ta", "Ta", "Ta", "Ta", "Ta", "Ta", "Ta", "Ta", "Ta", "Ta", "Ta", "Ta", "Ta", "Ta", "Ta", "Ta", "Ta", "Ta", "Ta", "Ta", "Ta", "Ta", "Ta", "Ta", "Ta", "Ta", "Ta", "Ta", "Ta"], "cell": [[9.9156, 0.0, 0.0], [0.0, 10.45196, 0.0], [0.0, 0.0, 19.384134]], "positions": [[2.021547, 3.026124, 15.075999], [3.303938, 1.041355, 16.416369], [3.299967, 4.205061, 17.285955], [1.665356, 2.133968, 18.379501], [9.92139, 0.027543, 19.40362], [3.307708, 3.122398, 1.061712], [1.64358, 1.113141, 2.157134], [1.741554, 4.166385, 3.09096], [3.299622, 2.092948, 4.240595], [1.094003, 0.469952, 14.007118], [4.124949, 3.64717, 12.699111], [2.445486, 1.579566, 11.798776], [2.477022, 4.721881, 10.726728], [0.826326, 2.618118, 9.721986], [2.509409, 0.445323, 8.747778], [2.446813, 3.708677, 7.52721], [0.848991, 1.495206, 6.663374], [3.865313, 4.794348, 5.385316], [3.477342, 8.32462, 15.097699], [4.934573, 6.302768, 16.348793], [4.999531, 9.383016, 17.238485], [3.321943, 7.3612, 18.347432], [1.670378, 5.233147, 19.387648], [4.970378, 8.348038, 1.035582], [3.31777, 6.288332, 2.128318], [3.326296, 9.463697, 3.000719], [4.603032, 7.46372, 4.329776], [2.823328, 5.636521, 14.042759], [5.730763, 8.918226, 12.796945], [4.146482, 6.776689, 11.836284], [4.17193, 9.944631, 10.775305], [2.486822, 7.82707, 9.718129], [4.139637, 5.725196, 8.656924], [4.169272, 8.865448, 7.60962], [2.502109, 6.820397, 6.688451], [5.492029, 10.056454, 5.39881], [5.098761, 3.150484, 15.125147], [6.564022, 1.079884, 16.32663], [6.599768, 4.181734, 17.272053], [4.992015, 2.134232, 18.361096], [3.318387, 0.012069, 19.386497], [6.607421, 3.124116, 1.022627], [5.020118, 1.061655, 2.111296], [5.018499, 4.183233, 3.049296], [6.493558, 2.126599, 4.270173], [4.230292, 0.541652, 13.985075], [7.413696, 3.675246, 12.700253], [5.803544, 1.5415, 11.856999], [5.792184, 4.727608, 10.709886], [4.11501, 2.61598, 9.686123], [5.778746, 0.500728, 8.695235], [5.760641, 3.679269, 7.555465], [4.114157, 1.559382, 6.730488], [7.348488, 4.701321, 5.453998], [6.981729, 8.247881, 15.0807], [8.267225, 6.26129, 16.421276], [8.252011, 9.433198, 17.285838], [6.620489, 7.360696, 18.374613], [4.966945, 5.250033, 19.40044], [8.263191, 8.345768, 1.053482], [6.588002, 6.330003, 2.150717], [6.65586, 9.381221, 3.077209], [8.180562, 7.335067, 4.283585], [6.062236, 5.686376, 14.010433], [9.098452, 8.864992, 12.709197], [7.409077, 6.803759, 11.809021], [7.426399, 9.951603, 10.765064], [5.789185, 7.833411, 9.712844], [7.392521, 5.742347, 8.66418], [7.421728, 8.933957, 7.568879], [5.846573, 6.785613, 6.610625], [8.719451, 10.030884, 5.299114], [8.44027, 3.102668, 15.085601], [9.89074, 1.078424, 16.351298], [9.958661, 4.153634, 17.2399], [8.280081, 2.138037, 18.346449], [6.627888, 0.009755, 19.387284], [9.938773, 3.126353, 1.053328], [8.282776, 1.060809, 2.132258], [8.26183, 4.24946, 2.985954], [9.610962, 2.291782, 4.268607], [7.788467, 0.409745, 14.038789], [0.762599, 3.700466, 12.802296], [9.105824, 1.556749, 11.833399], [9.114767, 4.730146, 10.733015], [7.439187, 2.608997, 9.710135], [9.044209, 0.469448, 8.731486], [9.086207, 3.721577, 7.63331], [7.467828, 1.590063, 6.702693], [0.448478, 4.879256, 5.362612], [0.137345, 8.379715, 15.137439], [1.608471, 6.306425, 16.334572], [1.641555, 9.410591, 17.277424], [0.033851, 7.361578, 18.365029], [8.280698, 5.23803, 19.382832], [1.646129, 8.354296, 1.02576], [9.970754, 6.287704, 2.107077], [0.070917, 9.418479, 3.035582], [1.467857, 7.368555, 4.287081], [9.189282, 5.7722, 13.986258], [2.454227, 8.889138, 12.720735], [0.853992, 6.747723, 11.856488], [0.845155, 9.953408, 10.72794], [9.100638, 7.857042, 9.700363], [0.832475, 5.709128, 8.687585], [0.830421, 8.918785, 7.575846], [9.090321, 6.825136, 6.738079], [2.437802, 9.852732, 5.458684]]}}, {"cell": "Σ5(310) tilt boundary with one Cd", "site": "in place of one Ta, 0.2 Å from site 1, with like sites only 2.94 Å apart, 12 neighbours at 2.76–3.45 Å and the next at 3.78", "energy_from_the_grain_eV": -0.12, "k_mesh": [3, 3, 2], "energy_eV": -1072289.429429355, "stress_GPa": [[3.7329, -0.3962, 0.1524], [-0.3962, 1.9558, -0.0252], [0.1524, -0.0252, -0.4202]], "total_site_moment_bohr_magnetons": 0.0, "start_made_by": "relaxation in the learned potential PET-OMat", "start_angstrom": {"symbols": ["Ta", "Ta", "Ta", "Ta", "Ta", "Ta", "Ta", "Ta", "Ta", "Ta", "Ta", "Ta", "Ta", "Ta", "Ta", "Ta", "Ta", "Ta", "Ta", "Ta", "Ta", "Ta", "Ta", "Ta", "Ta", "Ta", "Ta", "Ta", "Ta", "Ta", "Ta", "Ta", "Ta", "Ta", "Ta", "Ta", "Ta", "Ta", "Ta", "Ta", "Ta", "Ta", "Ta", "Ta", "Ta", "Ta", "Ta", "Ta", "Ta", "Ta", "Ta", "Ta", "Ta", "Ta", "Ta", "Ta", "Ta", "Ta", "Ta", "Ta", "Ta", "Ta", "Ta", "Ta", "Ta", "Ta", "Ta", "Ta", "Ta", "Ta", "Ta", "Ta", "Ta", "Ta", "Ta", "Ta", "Ta", "Ta", "Ta", "Ta", "Ta", "Ta", "Ta", "Ta", "Ta", "Ta", "Ta", "Ta", "Ta", "Ta", "Ta", "Ta", "Ta", "Ta", "Ta", "Ta", "Ta", "Ta", "Ta", "Cd", "Ta", "Ta", "Ta", "Ta", "Ta", "Ta", "Ta", "Ta"], "cell": [[9.9156, 0.0, 0.0], [0.0, 10.45196, 0.0], [0.0, 0.0, 19.384134]], "positions": [[2.036901, 2.963632, 15.022323], [3.288831, 1.065077, 16.405496], [3.289198, 4.200904, 17.250195], [1.645143, 2.14656, 18.374565], [9.898897, 0.029025, 19.412303], [3.284795, 3.136194, 1.039074], [1.634802, 1.096222, 2.149972], [1.675825, 4.190343, 3.031439], [3.072721, 2.179605, 4.335456], [1.108992, 0.379359, 14.037647], [4.162377, 3.633009, 12.688453], [2.507978, 1.532812, 11.844957], [2.512104, 4.711568, 10.728445], [0.853617, 2.608874, 9.728422], [2.494918, 0.501935, 8.678119], [2.503434, 3.672204, 7.568108], [0.883408, 1.5526, 6.669661], [3.920866, 4.780272, 5.395534], [3.473135, 8.303057, 15.120664], [4.928339, 6.312241, 16.388252], [4.921334, 9.424023, 17.299202], [3.273605, 7.353457, 18.36459], [1.634613, 5.245381, 19.380037], [4.931655, 8.356506, 1.045346], [3.288791, 6.312488, 2.141475], [3.319525, 9.424388, 3.02056], [4.682285, 7.431779, 4.338146], [2.890765, 5.597134, 14.029884], [5.786533, 8.878109, 12.719026], [4.163266, 6.770605, 11.791555], [4.173178, 9.961665, 10.725738], [2.523699, 7.845013, 9.673849], [4.157383, 5.715118, 8.653021], [4.16765, 8.898073, 7.560122], [2.526948, 6.78196, 6.672709], [5.562659, 10.014604, 5.394117], [5.19074, 3.121223, 15.08192], [6.567682, 1.088736, 16.37766], [6.61805, 4.20402, 17.272526], [4.964047, 2.156519, 18.38676], [3.286122, 0.026304, 19.408611], [6.590578, 3.136578, 1.042387], [4.949179, 1.091782, 2.152099], [4.980456, 4.19461, 3.032087], [6.374255, 2.184807, 4.334759], [4.372813, 0.442067, 14.037251], [7.396151, 3.652021, 12.721282], [5.825858, 1.521557, 11.835855], [5.83141, 4.723917, 10.70686], [4.163403, 2.606024, 9.695951], [5.811322, 0.500929, 8.67794], [5.816019, 3.675893, 7.56613], [4.184102, 1.564427, 6.682653], [7.271766, 4.75091, 5.411368], [6.696496, 8.392694, 15.186618], [8.185949, 6.328699, 16.402439], [8.237431, 9.417925, 17.290162], [6.589269, 7.374841, 18.396939], [4.93852, 5.251215, 19.408353], [8.239964, 8.360865, 1.053559], [6.591563, 6.321807, 2.152512], [6.633276, 9.413386, 3.041972], [8.042801, 7.39536, 4.326963], [5.96591, 5.742549, 14.008256], [9.07791, 8.872518, 12.718172], [7.42081, 6.778526, 11.763046], [7.484676, 9.945406, 10.733971], [5.810416, 7.84848, 9.673858], [7.46032, 5.721632, 8.674275], [7.463638, 8.904882, 7.560479], [5.847094, 6.774643, 6.652466], [8.881745, 10.001025, 5.397868], [8.457914, 3.043441, 15.10634], [9.877646, 1.083964, 16.358617], [9.919486, 4.177145, 17.243063], [8.265592, 2.148697, 18.368932], [6.599862, 0.035543, 19.417957], [9.899592, 3.136055, 1.033182], [8.252866, 1.090013, 2.150701], [8.285466, 4.200693, 3.0199], [9.652682, 2.199583, 4.342661], [7.70373, 0.444506, 14.039279], [0.852832, 3.658206, 12.751969], [9.139279, 1.548442, 11.867166], [9.139103, 4.71125, 10.738521], [7.480307, 2.610466, 9.721573], [9.114673, 0.500707, 8.680148], [9.126148, 3.664981, 7.576524], [7.493675, 1.560421, 6.67901], [0.616276, 4.773442, 5.401437], [0.124579, 8.405846, 15.184147], [1.615071, 6.288991, 16.318842], [1.619977, 9.409749, 17.272254], [-0.018062, 7.350271, 18.342136], [8.249027, 5.256387, 19.388749], [1.622481, 8.352074, 1.032857], [9.905773, 6.313934, 2.135125], [0.023847, 9.414922, 3.031301], [1.416756, 7.398856, 4.326273], [9.257161, 5.753395, 13.919643], [2.482656, 8.867109, 12.70629], [0.932839, 6.782863, 11.742468], [0.864895, 9.936405, 10.735246], [9.12536, 7.840314, 9.695308], [0.846292, 5.720439, 8.689377], [0.850555, 8.908113, 7.562224], [9.143693, 6.784314, 6.677458], [2.296959, 9.985083, 5.40441]]}, "relaxed_by_dft_angstrom": {"symbols": ["Ta", "Ta", "Ta", "Ta", "Ta", "Ta", "Ta", "Ta", "Ta", "Ta", "Ta", "Ta", "Ta", "Ta", "Ta", "Ta", "Ta", "Ta", "Ta", "Ta", "Ta", "Ta", "Ta", "Ta", "Ta", "Ta", "Ta", "Ta", "Ta", "Ta", "Ta", "Ta", "Ta", "Ta", "Ta", "Ta", "Ta", "Ta", "Ta", "Ta", "Ta", "Ta", "Ta", "Ta", "Ta", "Ta", "Ta", "Ta", "Ta", "Ta", "Ta", "Ta", "Ta", "Ta", "Ta", "Ta", "Ta", "Ta", "Ta", "Ta", "Ta", "Ta", "Ta", "Ta", "Ta", "Ta", "Ta", "Ta", "Ta", "Ta", "Ta", "Ta", "Ta", "Ta", "Ta", "Ta", "Ta", "Ta", "Ta", "Ta", "Ta", "Ta", "Ta", "Ta", "Ta", "Ta", "Ta", "Ta", "Ta", "Ta", "Ta", "Ta", "Ta", "Ta", "Ta", "Ta", "Ta", "Ta", "Ta", "Cd", "Ta", "Ta", "Ta", "Ta", "Ta", "Ta", "Ta", "Ta"], "cell": [[9.9156, 0.0, 0.0], [0.0, 10.45196, 0.0], [0.0, 0.0, 19.384134]], "positions": [[2.119196, 2.944519, 15.040608], [3.308975, 1.014335, 16.415711], [3.302209, 4.174835, 17.286564], [1.624825, 2.12187, 18.346312], [9.897858, 0.005782, 19.392699], [3.274798, 3.102572, 1.056592], [1.615752, 1.08051, 2.162176], [1.686568, 4.158852, 3.061403], [3.158687, 2.12797, 4.311615], [1.258809, 0.340816, 14.030057], [4.163307, 3.669738, 12.708128], [2.507693, 1.575273, 11.823007], [2.500886, 4.741869, 10.759375], [0.85463, 2.630548, 9.736038], [2.47867, 0.521858, 8.669208], [2.4831, 3.697519, 7.570397], [0.907873, 1.560916, 6.631724], [3.899384, 4.796952, 5.388335], [3.450848, 8.326667, 15.115599], [4.894315, 6.288935, 16.354607], [4.943506, 9.38873, 17.306381], [3.294785, 7.342066, 18.370805], [1.631871, 5.217517, 19.382551], [4.947303, 8.327445, 1.049897], [3.2959, 6.276442, 2.141801], [3.305348, 9.422678, 2.999666], [4.631085, 7.441598, 4.333867], [2.750016, 5.635075, 13.995687], [5.779175, 8.9081, 12.715051], [4.180045, 6.774673, 11.81807], [4.176414, 9.986927, 10.714629], [2.527622, 7.866295, 9.679175], [4.159189, 5.73074, 8.654367], [4.183192, 8.89961, 7.577471], [2.521036, 6.8088, 6.68511], [5.50796, 10.028582, 5.392303], [5.181913, 3.116019, 15.110901], [6.557037, 1.044474, 16.420357], [6.579628, 4.201657, 17.315575], [4.956481, 2.127015, 18.402443], [3.280724, 0.003617, 19.408069], [6.592136, 3.107068, 1.042068], [4.969733, 1.055257, 2.139537], [4.985431, 4.163911, 3.04256], [6.41209, 2.14018, 4.308572], [4.360627, 0.486951, 14.002069], [7.406186, 3.649195, 12.68544], [5.798, 1.564494, 11.792394], [5.825111, 4.762866, 10.711409], [4.152315, 2.647774, 9.685814], [5.816791, 0.515699, 8.687938], [5.817585, 3.703072, 7.568136], [4.176954, 1.592203, 6.704319], [7.325876, 4.722509, 5.427448], [6.718247, 8.382448, 15.156444], [8.179932, 6.299405, 16.393755], [8.277405, 9.381896, 17.258896], [6.601316, 7.349002, 18.380998], [4.94304, 5.233706, 19.418723], [8.245629, 8.332502, 1.056556], [6.585922, 6.303798, 2.166278], [6.6528, 9.389422, 3.061909], [8.104613, 7.356838, 4.314706], [6.008454, 5.71366, 13.990958], [9.052764, 8.936957, 12.790403], [7.415285, 6.832287, 11.774953], [7.504148, 9.975209, 10.758272], [5.809301, 7.868554, 9.681579], [7.455606, 5.743061, 8.66895], [7.458352, 8.924852, 7.565056], [5.862746, 6.790282, 6.624466], [8.850762, 10.026775, 5.384154], [8.252374, 3.135064, 15.189325], [9.85708, 1.090328, 16.251662], [9.904239, 4.162266, 17.229797], [8.288517, 2.126158, 18.337109], [6.617422, 0.001906, 19.405004], [9.905546, 3.1097, 1.03289], [8.268001, 1.055546, 2.128817], [8.271189, 4.197366, 3.000462], [9.580507, 2.213548, 4.341425], [7.523684, 0.562904, 13.988271], [0.821903, 3.661419, 12.795531], [9.15475, 1.556961, 11.899356], [9.158164, 4.733328, 10.748602], [7.488389, 2.634968, 9.721328], [9.123444, 0.52229, 8.676744], [9.145055, 3.66474, 7.589412], [7.48392, 1.582711, 6.690337], [0.554713, 4.795692, 5.40016], [0.332195, 8.324067, 15.118686], [1.645527, 6.256281, 16.386923], [1.598987, 9.412978, 17.27467], [-0.015494, 7.330861, 18.349765], [8.25051, 5.235811, 19.389309], [1.618459, 8.331182, 1.033743], [9.928654, 6.278842, 2.128814], [0.031879, 9.387235, 3.040001], [1.456856, 7.360756, 4.307595], [9.222945, 5.794806, 13.891791], [2.514361, 8.860088, 12.668175], [0.888493, 6.826043, 11.75847], [0.85184, 9.970268, 10.739091], [9.112084, 7.869414, 9.706973], [0.847335, 5.741537, 8.708305], [0.842978, 8.933448, 7.566207], [9.136117, 6.806733, 6.703726], [2.372504, 9.941714, 5.427994]]}}, {"cell": "Σ5(310) tilt boundary with one Cd", "site": "in place of one Ta, 0.1 Å from site 3, 14 neighbours at 2.87–3.86 Å and the next at 4.52", "energy_from_the_grain_eV": -0.078, "k_mesh": [3, 3, 2], "energy_eV": -1072289.3861877604, "stress_GPa": [[3.9413, -0.5096, 0.2269], [-0.5096, 2.088, -0.1066], [0.2269, -0.1066, -0.5805]], "total_site_moment_bohr_magnetons": 0.0, "start_made_by": "relaxation in the learned potential PET-OMat", "start_angstrom": {"symbols": ["Ta", "Ta", "Ta", "Ta", "Ta", "Ta", "Ta", "Ta", "Ta", "Ta", "Ta", "Ta", "Ta", "Ta", "Ta", "Ta", "Ta", "Ta", "Ta", "Ta", "Ta", "Ta", "Ta", "Ta", "Ta", "Ta", "Ta", "Ta", "Ta", "Ta", "Ta", "Ta", "Ta", "Ta", "Ta", "Ta", "Ta", "Ta", "Ta", "Ta", "Ta", "Ta", "Ta", "Ta", "Ta", "Ta", "Ta", "Ta", "Ta", "Ta", "Ta", "Ta", "Ta", "Ta", "Ta", "Ta", "Ta", "Ta", "Ta", "Ta", "Ta", "Ta", "Ta", "Ta", "Ta", "Cd", "Ta", "Ta", "Ta", "Ta", "Ta", "Ta", "Ta", "Ta", "Ta", "Ta", "Ta", "Ta", "Ta", "Ta", "Ta", "Ta", "Ta", "Ta", "Ta", "Ta", "Ta", "Ta", "Ta", "Ta", "Ta", "Ta", "Ta", "Ta", "Ta", "Ta", "Ta", "Ta", "Ta", "Ta", "Ta", "Ta", "Ta", "Ta", "Ta", "Ta", "Ta", "Ta"], "cell": [[9.9156, 0.0, 0.0], [0.0, 10.45196, 0.0], [0.0, 0.0, 19.384134]], "positions": [[1.830025, 3.12262, 15.097559], [3.265964, 1.10296, 16.362018], [3.310407, 4.176677, 17.258414], [1.652872, 2.146909, 18.361233], [9.908614, 0.027781, 19.397172], [3.289056, 3.135515, 1.033807], [1.648614, 1.091344, 2.142478], [1.684112, 4.192572, 3.028822], [3.071584, 2.173316, 4.328859], [1.109975, 0.445458, 14.033704], [4.115305, 3.685539, 12.755277], [2.512274, 1.53565, 11.848804], [2.520206, 4.731032, 10.735878], [0.867433, 2.584683, 9.695087], [2.492496, 0.493887, 8.675289], [2.500088, 3.669226, 7.561687], [0.870445, 1.558897, 6.672563], [3.948334, 4.751844, 5.400358], [3.498186, 8.351797, 15.116277], [4.896649, 6.318977, 16.378686], [4.926669, 9.429479, 17.292505], [3.303933, 7.368201, 18.382087], [1.643084, 5.252404, 19.399541], [4.942078, 8.358443, 1.044112], [3.294614, 6.31958, 2.146894], [3.332718, 9.412084, 3.033733], [4.732396, 7.394893, 4.33502], [2.672688, 5.741888, 13.996461], [5.763517, 8.902942, 12.722162], [4.182055, 6.74526, 11.845247], [4.163359, 9.939342, 10.734128], [2.504509, 7.825288, 9.712431], [4.143209, 5.717153, 8.672552], [4.142958, 8.897775, 7.564518], [2.531038, 6.767683, 6.657192], [5.571371, 10.000193, 5.39065], [5.281015, 3.024418, 15.056044], [6.590383, 1.067998, 16.411401], [6.602711, 4.208129, 17.252112], [4.954742, 2.148625, 18.378235], [3.294616, 0.029807, 19.405255], [6.598808, 3.137324, 1.033556], [4.95141, 1.090224, 2.146053], [4.983534, 4.19392, 3.021337], [6.363326, 2.186491, 4.334882], [4.420784, 0.417919, 14.051632], [7.429495, 3.685337, 12.692209], [5.797453, 1.553123, 11.843021], [5.762054, 4.658009, 10.684741], [4.139578, 2.589716, 9.705175], [5.798221, 0.48102, 8.681333], [5.812098, 3.674777, 7.5815], [4.185816, 1.559561, 6.677617], [7.210211, 4.773369, 5.378502], [6.714392, 8.369725, 15.158027], [8.225525, 6.332841, 16.352181], [8.265753, 9.41205, 17.265514], [6.608054, 7.371762, 18.37076], [4.951335, 5.248848, 19.398441], [8.24809, 8.360483, 1.038165], [6.605212, 6.316049, 2.142859], [6.63793, 9.418369, 3.02955], [8.026687, 7.408495, 4.328165], [6.099846, 5.604939, 14.137666], [9.08738, 8.956716, 12.74839], [7.515957, 6.719111, 11.80607], [7.471364, 9.958419, 10.726772], [5.778197, 7.848853, 9.667987], [7.454584, 5.719115, 8.666618], [7.456477, 8.901575, 7.568682], [5.837186, 6.780917, 6.69029], [8.872457, 10.004733, 5.386889], [8.458134, 3.104049, 15.075721], [9.879593, 1.091721, 16.360204], [9.901551, 4.201217, 17.261348], [8.274121, 2.15119, 18.375633], [6.605713, 0.029835, 19.408604], [9.902941, 3.136859, 1.034614], [8.255851, 1.093392, 2.145003], [8.290932, 4.193303, 3.025981], [9.677865, 2.183636, 4.328049], [7.633612, 0.477866, 14.027], [0.810628, 3.660233, 12.703455], [9.107087, 1.532056, 11.836164], [9.174128, 4.666704, 10.664692], [7.456514, 2.609608, 9.695311], [9.099494, 0.48283, 8.677093], [9.108357, 3.677692, 7.572989], [7.4839, 1.556291, 6.6734], [0.609279, 4.773695, 5.388047], [0.249137, 8.292677, 15.084135], [1.632207, 6.298614, 16.387282], [1.635957, 9.427965, 17.268061], [-0.008447, 7.370429, 18.370561], [8.255825, 5.254689, 19.3991], [1.635467, 8.362091, 1.040411], [9.909751, 6.316268, 2.142849], [0.028468, 9.423922, 3.027464], [1.395094, 7.414401, 4.332741], [9.414848, 5.644356, 14.078555], [2.465175, 8.853581, 12.715653], [0.828778, 6.778454, 11.821184], [0.853907, 9.946581, 10.736187], [9.16824, 7.865462, 9.627903], [0.851898, 5.718225, 8.663149], [0.856726, 8.898092, 7.55005], [9.126946, 6.777631, 6.679585], [2.273802, 10.003472, 5.396598]]}, "relaxed_by_dft_angstrom": {"symbols": ["Ta", "Ta", "Ta", "Ta", "Ta", "Ta", "Ta", "Ta", "Ta", "Ta", "Ta", "Ta", "Ta", "Ta", "Ta", "Ta", "Ta", "Ta", "Ta", "Ta", "Ta", "Ta", "Ta", "Ta", "Ta", "Ta", "Ta", "Ta", "Ta", "Ta", "Ta", "Ta", "Ta", "Ta", "Ta", "Ta", "Ta", "Ta", "Ta", "Ta", "Ta", "Ta", "Ta", "Ta", "Ta", "Ta", "Ta", "Ta", "Ta", "Ta", "Ta", "Ta", "Ta", "Ta", "Ta", "Ta", "Ta", "Ta", "Ta", "Ta", "Ta", "Ta", "Ta", "Ta", "Ta", "Cd", "Ta", "Ta", "Ta", "Ta", "Ta", "Ta", "Ta", "Ta", "Ta", "Ta", "Ta", "Ta", "Ta", "Ta", "Ta", "Ta", "Ta", "Ta", "Ta", "Ta", "Ta", "Ta", "Ta", "Ta", "Ta", "Ta", "Ta", "Ta", "Ta", "Ta", "Ta", "Ta", "Ta", "Ta", "Ta", "Ta", "Ta", "Ta", "Ta", "Ta", "Ta", "Ta"], "cell": [[9.9156, 0.0, 0.0], [0.0, 10.45196, 0.0], [0.0, 0.0, 19.384134]], "positions": [[1.741326, 3.154774, 15.117196], [3.235302, 1.089572, 16.325083], [3.314213, 4.149416, 17.246625], [1.648424, 2.130023, 18.34616], [9.90288, 0.003981, 19.392743], [3.294237, 3.115737, 1.03275], [1.660201, 1.048227, 2.128807], [1.663095, 4.20027, 2.995691], [2.980915, 2.212461, 4.323361], [1.140172, 0.439095, 14.03157], [4.104488, 3.715811, 12.797659], [2.533016, 1.555027, 11.854548], [2.541764, 4.752674, 10.745562], [0.879456, 2.599673, 9.695056], [2.506691, 0.512885, 8.668356], [2.533435, 3.665283, 7.581625], [0.8523, 1.588728, 6.694297], [3.89801, 4.774373, 5.396086], [3.439365, 8.389132, 15.167411], [4.878212, 6.290949, 16.361023], [4.895697, 9.42905, 17.322377], [3.301718, 7.352298, 18.384386], [1.638063, 5.236442, 19.402449], [4.924974, 8.334084, 1.050381], [3.312512, 6.291687, 2.141372], [3.348755, 9.388659, 3.071804], [4.819558, 7.337344, 4.293855], [2.585993, 5.812319, 13.959139], [5.79584, 8.927192, 12.700944], [4.198013, 6.7697, 11.855067], [4.170381, 9.962575, 10.724011], [2.50556, 7.849195, 9.705237], [4.150602, 5.736601, 8.685868], [4.136163, 8.92916, 7.557728], [2.534108, 6.785192, 6.685651], [5.706638, 9.936415, 5.430984], [5.354705, 2.995876, 15.060898], [6.587169, 1.021867, 16.420214], [6.595302, 4.201334, 17.268609], [4.940602, 2.130495, 18.372943], [3.286981, 0.016479, 19.411623], [6.594911, 3.114101, 1.049228], [4.926139, 1.0879, 2.168995], [4.989939, 4.167376, 3.049136], [6.442502, 2.145447, 4.320904], [4.44888, 0.420649, 14.030179], [7.439841, 3.665813, 12.692707], [5.7727, 1.590691, 11.821132], [5.765893, 4.67516, 10.699126], [4.143755, 2.611751, 9.699969], [5.788984, 0.502036, 8.66587], [5.792968, 3.686868, 7.577278], [4.216589, 1.549448, 6.623054], [7.129762, 4.814811, 5.354591], [6.636941, 8.395972, 15.173457], [8.206906, 6.329978, 16.332859], [8.267937, 9.375651, 17.248645], [6.601584, 7.351642, 18.357825], [4.947768, 5.225443, 19.391503], [8.249614, 8.339963, 1.034102], [6.616389, 6.27272, 2.12683], [6.617908, 9.421496, 2.996225], [7.943913, 7.43435, 4.325821], [6.115034, 5.59859, 14.117043], [9.072138, 8.976287, 12.787364], [7.521789, 6.731388, 11.810184], [7.492019, 9.989182, 10.739147], [5.793412, 7.864351, 9.669149], [7.461588, 5.728526, 8.649899], [7.489933, 8.887849, 7.602606], [5.829733, 6.812565, 6.703214], [8.851337, 10.008944, 5.40438], [8.422306, 3.140818, 15.101871], [9.852812, 1.078868, 16.341025], [9.87012, 4.196531, 17.286008], [8.269281, 2.127117, 18.37183], [6.594012, 0.013895, 19.407971], [9.887542, 3.112226, 1.037298], [8.271386, 1.066257, 2.135171], [8.310659, 4.169526, 3.054875], [9.759981, 2.121728, 4.28853], [7.565893, 0.525856, 13.986517], [0.828908, 3.679908, 12.678335], [9.120423, 1.545589, 11.837247], [9.177027, 4.691427, 10.65186], [7.457603, 2.637126, 9.690027], [9.107217, 0.498647, 8.695856], [9.101399, 3.709001, 7.562628], [7.485804, 1.575481, 6.705649], [0.711827, 4.725367, 5.408637], [0.342848, 8.25793, 15.075724], [1.63273, 6.258077, 16.409397], [1.6221, 9.429686, 17.29164], [-0.019282, 7.353343, 18.373285], [8.248541, 5.240044, 19.400883], [1.633417, 8.338777, 1.060777], [9.884141, 6.31373, 2.162896], [0.027004, 9.399836, 3.049632], [1.457989, 7.386579, 4.325114], [9.455089, 5.648498, 14.059682], [2.498006, 8.86278, 12.716878], [0.821376, 6.819771, 11.815083], [0.857172, 9.967584, 10.749852], [9.170777, 7.874336, 9.631362], [0.847329, 5.730466, 8.648103], [0.85433, 8.909865, 7.554386], [9.160512, 6.779927, 6.631573], [2.185073, 10.055546, 5.378439]]}}, {"cell": "clean Σ5(210) tilt boundary", "k_mesh": [3, 5, 2], "energy_eV": -835308.8032134116, "stress_GPa": [[0.7953, 0.0157, -0.1755], [0.0157, 1.0416, 0.3076], [-0.1755, 0.3076, 0.9779]], "total_site_moment_bohr_magnetons": 0.0, "start_made_by": "relaxation in the learned potential PET-OMat", "start_angstrom": {"symbols": ["Ta", "Ta", "Ta", "Ta", "Ta", "Ta", "Ta", "Ta", "Ta", "Ta", "Ta", "Ta", "Ta", "Ta", "Ta", "Ta", "Ta", "Ta", "Ta", "Ta", "Ta", "Ta", "Ta", "Ta", "Ta", "Ta", "Ta", "Ta", "Ta", "Ta", "Ta", "Ta", "Ta", "Ta", "Ta", "Ta", "Ta", "Ta", "Ta", "Ta", "Ta", "Ta", "Ta", "Ta", "Ta", "Ta", "Ta", "Ta", "Ta", "Ta", "Ta", "Ta", "Ta", "Ta", "Ta", "Ta", "Ta", "Ta", "Ta", "Ta", "Ta", "Ta", "Ta", "Ta", "Ta", "Ta", "Ta", "Ta", "Ta", "Ta", "Ta", "Ta", "Ta", "Ta", "Ta", "Ta", "Ta", "Ta", "Ta", "Ta", "Ta", "Ta", "Ta", "Ta"], "cell": [[9.9156, 0.0, 0.0], [0.0, 7.390652, -0.0], [-0.110173, -1.354953, 21.16825]], "positions": [[2.331821, 5.720113, 16.46456], [0.707757, 3.437848, 17.27122], [2.367544, 1.198331, 17.72173], [0.707716, -0.966713, 18.577754], [2.358245, 4.180233, 19.387665], [0.709623, 1.94522, 20.054784], [2.362654, -0.242961, 20.779695], [0.817582, 6.259807, 0.418793], [2.470614, 4.071626, 1.143704], [0.821991, 1.836613, 1.810823], [2.47252, 6.983559, 2.620734], [0.812692, 4.818515, 3.476759], [2.47248, 2.578999, 3.927269], [0.848415, 0.296733, 4.733928], [2.388651, 2.924441, 15.149951], [0.732901, 0.554519, 15.19056], [2.448808, 5.698879, 13.828199], [0.764346, 3.420771, 13.027837], [2.407358, 1.151519, 12.613244], [0.765947, 6.351472, 11.695096], [2.420421, 4.150055, 10.894097], [0.759815, 1.866792, 10.304392], [2.41429, -0.334626, 9.503392], [0.772878, 4.865328, 8.585244], [2.41589, 2.596075, 8.170651], [0.731429, 0.317967, 7.370289], [2.447335, 5.462327, 6.007928], [0.791585, 3.092405, 6.048538], [5.637021, 5.720113, 16.46456], [4.012957, 3.437848, 17.27122], [5.672744, 1.198331, 17.72173], [4.012916, -0.966713, 18.577754], [5.663445, 4.180233, 19.387665], [4.014823, 1.94522, 20.054784], [5.667854, -0.242961, 20.779695], [4.122782, 6.259807, 0.418793], [5.775814, 4.071626, 1.143704], [4.127191, 1.836613, 1.810823], [5.77772, 6.983559, 2.620734], [4.117892, 4.818515, 3.476759], [5.77768, 2.578999, 3.927269], [4.153615, 0.296733, 4.733928], [5.693851, 2.924441, 15.149951], [4.038101, 0.554519, 15.19056], [5.754008, 5.698879, 13.828199], [4.069546, 3.420771, 13.027837], [5.712558, 1.151519, 12.613244], [4.071147, 6.351472, 11.695096], [5.725621, 4.150055, 10.894097], [4.065015, 1.866792, 10.304392], [5.71949, -0.334626, 9.503392], [4.078078, 4.865328, 8.585244], [5.72109, 2.596075, 8.170651], [4.036629, 0.317967, 7.370289], [5.752535, 5.462327, 6.007928], [4.096785, 3.092405, 6.048538], [8.942221, 5.720113, 16.46456], [7.318157, 3.437848, 17.27122], [8.977944, 1.198331, 17.72173], [7.318116, -0.966713, 18.577754], [8.968645, 4.180233, 19.387665], [7.320023, 1.94522, 20.054784], [8.973054, -0.242961, 20.779695], [7.427982, 6.259807, 0.418793], [9.081014, 4.071626, 1.143704], [7.432391, 1.836613, 1.810823], [9.08292, 6.983559, 2.620734], [7.423092, 4.818515, 3.476759], [9.08288, 2.578999, 3.927269], [7.458815, 0.296733, 4.733928], [8.999051, 2.924441, 15.149951], [7.343301, 0.554519, 15.19056], [9.059208, 5.698879, 13.828199], [7.374746, 3.420771, 13.027837], [9.017758, 1.151519, 12.613244], [7.376347, 6.351472, 11.695096], [9.030821, 4.150055, 10.894097], [7.370215, 1.866792, 10.304392], [9.02469, -0.334626, 9.503392], [7.383278, 4.865328, 8.585244], [9.02629, 2.596075, 8.170651], [7.341829, 0.317967, 7.370289], [9.057735, 5.462327, 6.007928], [7.401985, 3.092405, 6.048538]]}, "relaxed_by_dft_angstrom": {"symbols": ["Ta", "Ta", "Ta", "Ta", "Ta", "Ta", "Ta", "Ta", "Ta", "Ta", "Ta", "Ta", "Ta", "Ta", "Ta", "Ta", "Ta", "Ta", "Ta", "Ta", "Ta", "Ta", "Ta", "Ta", "Ta", "Ta", "Ta", "Ta", "Ta", "Ta", "Ta", "Ta", "Ta", "Ta", "Ta", "Ta", "Ta", "Ta", "Ta", "Ta", "Ta", "Ta", "Ta", "Ta", "Ta", "Ta", "Ta", "Ta", "Ta", "Ta", "Ta", "Ta", "Ta", "Ta", "Ta", "Ta", "Ta", "Ta", "Ta", "Ta", "Ta", "Ta", "Ta", "Ta", "Ta", "Ta", "Ta", "Ta", "Ta", "Ta", "Ta", "Ta", "Ta", "Ta", "Ta", "Ta", "Ta", "Ta", "Ta", "Ta", "Ta", "Ta", "Ta", "Ta"], "cell": [[9.9156, 0.0, 0.0], [0.0, 7.390652, 0.0], [-0.110173, -1.354953, 21.16825]], "positions": [[2.364726, 5.75536, 16.463257], [0.719216, 3.47511, 17.212908], [2.372584, 1.212873, 17.732911], [0.716067, -0.950375, 18.573926], [2.365039, 4.183487, 19.363281], [0.711628, 1.952813, 20.061091], [2.363083, -0.239271, 20.784407], [0.817154, 6.256117, 0.414081], [2.468608, 4.064034, 1.137398], [0.815198, 1.833359, 1.835207], [2.464169, 6.967221, 2.624562], [0.807653, 4.803973, 3.465577], [2.461021, 2.541736, 3.985581], [0.815511, 0.261486, 4.735232], [2.391079, 2.833322, 15.153283], [0.73687, 0.506057, 15.173899], [2.424393, 5.732761, 13.83112], [0.758031, 3.450797, 13.090516], [2.407962, 1.176406, 12.5863], [0.762352, 6.370511, 11.702015], [2.417459, 4.134384, 10.928939], [0.762777, 1.882463, 10.269549], [2.417885, -0.353665, 9.496474], [0.772275, 4.84044, 8.612188], [2.422205, 2.56605, 8.107973], [0.755844, 0.284086, 7.367368], [2.443366, 5.51079, 6.024589], [0.789157, 3.183525, 6.045205], [5.669926, 5.75536, 16.463257], [4.024416, 3.47511, 17.212908], [5.677784, 1.212873, 17.732911], [4.021267, -0.950375, 18.573926], [5.670239, 4.183487, 19.363281], [4.016828, 1.952813, 20.061091], [5.668283, -0.239271, 20.784407], [4.122354, 6.256117, 0.414081], [5.773808, 4.064034, 1.137398], [4.120398, 1.833359, 1.835207], [5.769369, 6.967221, 2.624562], [4.112853, 4.803973, 3.465577], [5.766221, 2.541736, 3.985581], [4.120711, 0.261486, 4.735232], [5.696279, 2.833322, 15.153283], [4.04207, 0.506057, 15.173899], [5.729593, 5.732761, 13.83112], [4.063231, 3.450797, 13.090516], [5.713162, 1.176406, 12.5863], [4.067552, 6.370511, 11.702015], [5.722659, 4.134384, 10.928939], [4.067977, 1.882463, 10.269549], [5.723085, -0.353665, 9.496474], [4.077475, 4.84044, 8.612188], [5.727405, 2.56605, 8.107973], [4.061044, 0.284086, 7.367368], [5.748566, 5.51079, 6.024589], [4.094357, 3.183525, 6.045205], [8.975126, 5.75536, 16.463257], [7.329616, 3.47511, 17.212908], [8.982984, 1.212873, 17.732911], [7.326467, -0.950375, 18.573926], [8.975439, 4.183487, 19.363281], [7.322028, 1.952813, 20.061091], [8.973483, -0.239271, 20.784407], [7.427554, 6.256117, 0.414081], [9.079008, 4.064034, 1.137398], [7.425598, 1.833359, 1.835207], [9.074569, 6.967221, 2.624562], [7.418053, 4.803973, 3.465577], [9.071421, 2.541736, 3.985581], [7.425911, 0.261486, 4.735232], [9.001479, 2.833322, 15.153283], [7.34727, 0.506057, 15.173899], [9.034793, 5.732761, 13.83112], [7.368431, 3.450797, 13.090516], [9.018362, 1.176406, 12.5863], [7.372752, 6.370511, 11.702015], [9.027859, 4.134384, 10.928939], [7.373177, 1.882463, 10.269549], [9.028285, -0.353665, 9.496474], [7.382675, 4.84044, 8.612188], [9.032605, 2.56605, 8.107973], [7.366244, 0.284086, 7.367368], [9.053766, 5.51079, 6.024589], [7.399557, 3.183525, 6.045205]]}}, {"cell": "Σ5(210) tilt boundary with one Cd", "site": "in place of one Ta, 0.0 Å from site 2, 12 neighbours at 2.79–3.24 Å and the next at 4.44", "energy_from_the_grain_eV": -0.324, "k_mesh": [3, 5, 2], "energy_eV": -833632.2761692432, "stress_GPa": [[0.675, 0.0058, -0.2091], [0.0058, 0.8103, 0.2897], [-0.2091, 0.2897, 0.6756]], "total_site_moment_bohr_magnetons": 0.0, "start_made_by": "relaxation in the learned potential PET-OMat", "start_angstrom": {"symbols": ["Ta", "Ta", "Ta", "Ta", "Ta", "Ta", "Ta", "Ta", "Ta", "Ta", "Ta", "Ta", "Ta", "Ta", "Ta", "Ta", "Ta", "Ta", "Ta", "Ta", "Ta", "Ta", "Ta", "Ta", "Ta", "Ta", "Ta", "Cd", "Ta", "Ta", "Ta", "Ta", "Ta", "Ta", "Ta", "Ta", "Ta", "Ta", "Ta", "Ta", "Ta", "Ta", "Ta", "Ta", "Ta", "Ta", "Ta", "Ta", "Ta", "Ta", "Ta", "Ta", "Ta", "Ta", "Ta", "Ta", "Ta", "Ta", "Ta", "Ta", "Ta", "Ta", "Ta", "Ta", "Ta", "Ta", "Ta", "Ta", "Ta", "Ta", "Ta", "Ta", "Ta", "Ta", "Ta", "Ta", "Ta", "Ta", "Ta", "Ta", "Ta", "Ta", "Ta", "Ta"], "cell": [[9.9156, 0.0, 0.0], [0.0, 7.390652, 0.0], [-0.110173, -1.354953, 21.16825]], "positions": [[2.346081, 5.74616, 16.463431], [0.712491, 3.466693, 17.217867], [2.366835, 1.20451, 17.739316], [0.706434, -0.960339, 18.579453], [2.354277, 4.175748, 19.368583], [0.701667, 1.947208, 20.063894], [2.352381, -0.247969, 20.778978], [0.805231, 6.252557, 0.41445], [2.453927, 4.056892, 1.155803], [0.79981, 1.823435, 1.83261], [2.448346, 6.968214, 2.635821], [0.798054, 4.829309, 3.448049], [2.463676, 2.534262, 3.927649], [0.78396, 0.27043, 4.723261], [2.398527, 2.825765, 15.161072], [0.74088, 0.497959, 15.183034], [2.455609, 5.72355, 13.834285], [0.776128, 3.434451, 13.099255], [2.42434, 1.153645, 12.606603], [0.78116, 6.351331, 11.700571], [2.433486, 4.106793, 10.926999], [0.784876, 1.849317, 10.284519], [2.437574, -0.37715, 9.475386], [0.786242, 4.847559, 8.648851], [2.46006, 2.548696, 8.175724], [0.803003, 0.292283, 7.37614], [2.489947, 5.697611, 6.069277], [0.793578, 3.31145, 6.047781], [5.652625, 5.74453, 16.464477], [4.017985, 3.466674, 17.218566], [5.672326, 1.205114, 17.739556], [4.010975, -0.957964, 18.574605], [5.659796, 4.17651, 19.368463], [4.003965, 1.948349, 20.065806], [5.656631, -0.245801, 20.78749], [4.107634, 6.246654, 0.419842], [5.762185, 4.060964, 1.133026], [4.125874, 1.825629, 1.826737], [5.754239, 6.957621, 2.622269], [4.099558, 4.8012, 3.473792], [5.751212, 2.565978, 4.034602], [4.101344, 0.311482, 4.73086], [5.702084, 2.82257, 15.160246], [4.045034, 0.494383, 15.193211], [5.761295, 5.720888, 13.834193], [4.080086, 3.438736, 13.097074], [5.727808, 1.154252, 12.595985], [4.084828, 6.343557, 11.693899], [5.741687, 4.10608, 10.945156], [4.11133, 1.848706, 10.290757], [5.745143, -0.381953, 9.489777], [4.090333, 4.820157, 8.626179], [5.751113, 2.58254, 8.069479], [4.122534, 0.337574, 7.370058], [5.751101, 5.508291, 6.057258], [4.023436, 3.251418, 6.052036], [8.958134, 5.745101, 16.463125], [7.322501, 3.466342, 17.218465], [8.978076, 1.204117, 17.739063], [7.317562, -0.958194, 18.574721], [8.965027, 4.175511, 19.368518], [7.314883, 1.948225, 20.065941], [8.961421, -0.248306, 20.778789], [7.418968, 6.246574, 0.42007], [9.070631, 4.057114, 1.156472], [7.389784, 1.825213, 1.82723], [9.061317, 6.967796, 2.636428], [7.413541, 4.800332, 3.473583], [9.04, 2.532268, 3.926631], [7.372637, 0.31441, 4.730264], [9.00536, 2.824904, 15.161026], [7.351415, 0.493955, 15.192313], [9.066638, 5.722088, 13.834105], [7.388383, 3.438138, 13.096505], [9.030873, 1.15336, 12.605824], [7.393184, 6.343546, 11.693804], [9.050945, 4.106894, 10.926395], [7.373509, 1.849223, 10.290064], [9.05183, -0.376688, 9.475266], [7.399059, 4.820085, 8.626336], [9.040925, 2.549152, 8.174986], [7.401761, 0.335404, 7.368951], [9.009924, 5.699388, 6.068228], [7.478373, 3.25276, 6.051258]]}, "relaxed_by_dft_angstrom": {"symbols": ["Ta", "Ta", "Ta", "Ta", "Ta", "Ta", "Ta", "Ta", "Ta", "Ta", "Ta", "Ta", "Ta", "Ta", "Ta", "Ta", "Ta", "Ta", "Ta", "Ta", "Ta", "Ta", "Ta", "Ta", "Ta", "Ta", "Ta", "Cd", "Ta", "Ta", "Ta", "Ta", "Ta", "Ta", "Ta", "Ta", "Ta", "Ta", "Ta", "Ta", "Ta", "Ta", "Ta", "Ta", "Ta", "Ta", "Ta", "Ta", "Ta", "Ta", "Ta", "Ta", "Ta", "Ta", "Ta", "Ta", "Ta", "Ta", "Ta", "Ta", "Ta", "Ta", "Ta", "Ta", "Ta", "Ta", "Ta", "Ta", "Ta", "Ta", "Ta", "Ta", "Ta", "Ta", "Ta", "Ta", "Ta", "Ta", "Ta", "Ta", "Ta", "Ta", "Ta", "Ta"], "cell": [[9.9156, 0.0, 0.0], [0.0, 7.390652, 0.0], [-0.110173, -1.354953, 21.16825]], "positions": [[2.366786, 5.748346, 16.46996], [0.719596, 3.47078, 17.218331], [2.371748, 1.203485, 17.736761], [0.714808, -0.962258, 18.583896], [2.361792, 4.173941, 19.369447], [0.709462, 1.949372, 20.063567], [2.36137, -0.24506, 20.779118], [0.814928, 6.264087, 0.408121], [2.463757, 4.058574, 1.151501], [0.811584, 1.821895, 1.831277], [2.468532, 6.974416, 2.621971], [0.805146, 4.820898, 3.435714], [2.485546, 2.546749, 3.912333], [0.808452, 0.25061, 4.718106], [2.391378, 2.82487, 15.162939], [0.741559, 0.492877, 15.149067], [2.422771, 5.714664, 13.839893], [0.764033, 3.432333, 13.096783], [2.420096, 1.162269, 12.597651], [0.768875, 6.369956, 11.720174], [2.422737, 4.122133, 10.93354], [0.772766, 1.865815, 10.277416], [2.433413, -0.357554, 9.505633], [0.779174, 4.853057, 8.654606], [2.457765, 2.569903, 8.192286], [0.774523, 0.27336, 7.387258], [2.470866, 5.623837, 6.045539], [0.791842, 3.205218, 6.048555], [5.668679, 5.73984, 16.476068], [4.025361, 3.465272, 17.216484], [5.677964, 1.203977, 17.734565], [4.017799, -0.959383, 18.577675], [5.668367, 4.178093, 19.362362], [4.011069, 1.951232, 20.065244], [5.665769, -0.2438, 20.788526], [4.116527, 6.250509, 0.420247], [5.770394, 4.064764, 1.133506], [4.144781, 1.821126, 1.822545], [5.765954, 6.958476, 2.622173], [4.117677, 4.798912, 3.453292], [5.761272, 2.558497, 4.038958], [4.1126, 0.312977, 4.742655], [5.70012, 2.816226, 15.163231], [4.044586, 0.495643, 15.170482], [5.733607, 5.724634, 13.846593], [4.069144, 3.439058, 13.10229], [5.720494, 1.166118, 12.589491], [4.073837, 6.355782, 11.708185], [5.73048, 4.127917, 10.949915], [4.105755, 1.865304, 10.293159], [5.733001, -0.367759, 9.506679], [4.092091, 4.828079, 8.641915], [5.738432, 2.58088, 8.073297], [4.079876, 0.336017, 7.373716], [5.749661, 5.511807, 6.036301], [4.02401, 3.242819, 6.055646], [8.969041, 5.748209, 16.469686], [7.329925, 3.465147, 17.216878], [8.984009, 1.203014, 17.736165], [7.327683, -0.959638, 18.578006], [8.975206, 4.173783, 19.369877], [7.323512, 1.950995, 20.064842], [8.970741, -0.245592, 20.77848], [7.42784, 6.250092, 0.419599], [9.077629, 4.058616, 1.152121], [7.393356, 1.820728, 1.8212], [9.063793, 6.974812, 2.62156], [7.408635, 4.798338, 3.453995], [9.039707, 2.54648, 3.908623], [7.417767, 0.315306, 4.740936], [9.007541, 2.825337, 15.162352], [7.353472, 0.495809, 15.167567], [9.043445, 5.712726, 13.839626], [7.374514, 3.438607, 13.100861], [9.021733, 1.162522, 12.596499], [7.380317, 6.356603, 11.708117], [9.037757, 4.122582, 10.933685], [7.355809, 1.865732, 10.292062], [9.03163, -0.357957, 9.504996], [7.381992, 4.828388, 8.641996], [9.01686, 2.56914, 8.188724], [7.386064, 0.334044, 7.371648], [9.029065, 5.624604, 6.05013], [7.475744, 3.243202, 6.05155]]}}, {"cell": "Σ5(210) tilt boundary with one Cd", "site": "in place of one Ta, 0.1 Å from site 3, with like sites only 2.63 Å apart, 12 neighbours at 2.73–3.27 Å and the next at 4.28", "energy_from_the_grain_eV": -0.288, "k_mesh": [3, 5, 2], "energy_eV": -833632.2372030469, "stress_GPa": [[0.6332, 0.0037, -0.2138], [0.0037, 1.0863, 0.2153], [-0.2138, 0.2153, 0.4973]], "total_site_moment_bohr_magnetons": 0.0, "start_made_by": "relaxation in the learned potential PET-OMat", "start_angstrom": {"symbols": ["Ta", "Ta", "Ta", "Ta", "Ta", "Ta", "Ta", "Ta", "Ta", "Ta", "Ta", "Ta", "Ta", "Ta", "Ta", "Ta", "Ta", "Ta", "Ta", "Ta", "Ta", "Ta", "Ta", "Ta", "Ta", "Ta", "Ta", "Ta", "Ta", "Ta", "Ta", "Ta", "Ta", "Ta", "Ta", "Ta", "Ta", "Ta", "Ta", "Ta", "Ta", "Ta", "Ta", "Ta", "Ta", "Ta", "Ta", "Ta", "Ta", "Ta", "Ta", "Ta", "Ta", "Ta", "Ta", "Ta", "Ta", "Ta", "Ta", "Ta", "Ta", "Ta", "Ta", "Ta", "Ta", "Ta", "Ta", "Ta", "Ta", "Cd", "Ta", "Ta", "Ta", "Ta", "Ta", "Ta", "Ta", "Ta", "Ta", "Ta", "Ta", "Ta", "Ta", "Ta"], "cell": [[9.9156, 0.0, 0.0], [0.0, 7.390652, 0.0], [-0.110173, -1.354953, 21.16825]], "positions": [[2.352315, 5.755496, 16.4625], [0.713626, 3.475503, 17.210036], [2.368062, 1.215616, 17.735916], [0.706345, -0.943535, 18.570761], [2.355493, 4.183736, 19.359461], [0.700734, 1.953489, 20.063306], [2.351747, -0.229249, 20.778756], [0.822771, 6.249726, 0.387806], [2.456453, 4.060762, 1.142862], [0.806045, 1.842079, 1.841872], [2.448503, 6.970506, 2.636598], [0.79224, 4.826814, 3.476921], [2.444902, 2.504166, 4.004396], [0.720147, 0.220538, 4.741659], [2.397451, 2.830419, 15.158692], [0.742001, 0.502424, 15.185363], [2.450668, 5.732641, 13.836919], [0.77573, 3.447525, 13.098345], [2.423041, 1.170464, 12.596187], [0.777511, 6.366355, 11.70697], [2.436112, 4.12625, 10.944386], [0.786885, 1.87519, 10.280094], [2.440722, -0.355409, 9.510605], [0.79175, 4.831788, 8.635436], [2.447208, 2.575885, 8.107101], [0.824999, 0.291681, 7.389855], [2.444964, 5.534032, 6.033548], [0.783157, 3.186666, 6.044268], [5.656389, 5.755009, 16.460533], [4.020455, 3.475188, 17.210905], [5.672832, 1.214676, 17.737304], [4.014773, -0.943269, 18.57079], [5.661111, 4.181564, 19.351207], [4.008742, 1.953485, 20.063184], [5.659424, -0.23959, 20.791345], [4.093234, 6.249752, 0.387814], [5.765895, 4.072144, 1.163287], [4.096797, 1.841766, 1.841247], [5.71078, 6.967565, 2.509782], [4.107775, 4.827703, 3.47639], [5.74646, 2.566365, 3.97786], [4.136704, 0.220465, 4.739675], [5.70379, 2.827396, 15.15667], [4.04634, 0.502475, 15.188002], [5.755036, 5.730943, 13.835443], [4.079797, 3.448241, 13.098574], [5.728513, 1.171214, 12.598166], [4.088908, 6.366158, 11.706523], [5.741286, 4.12174, 10.9457], [4.088371, 1.875823, 10.280451], [5.742724, -0.361077, 9.500153], [4.087426, 4.832875, 8.636022], [5.749948, 2.567802, 8.114964], [4.09203, 0.295677, 7.385202], [5.730994, 5.507281, 6.184601], [4.110373, 3.189133, 6.042729], [8.96447, 5.754823, 16.460768], [7.324776, 3.474728, 17.213049], [8.97904, 1.214766, 17.736874], [7.318281, -0.945302, 18.56562], [8.966195, 4.181647, 19.350997], [7.312721, 1.957389, 20.053736], [8.96013, -0.2398, 20.791144], [7.416598, 6.250537, 0.389657], [9.064341, 4.071999, 1.16338], [7.410614, 1.850394, 1.81674], [9.102618, 6.966524, 2.51068], [7.410609, 4.822372, 3.474681], [9.05816, 2.563041, 3.982151], [7.382818, 0.237185, 4.684245], [9.005696, 2.827279, 15.156563], [7.351842, 0.498711, 15.189221], [9.061865, 5.73048, 13.835496], [7.385381, 3.446347, 13.096111], [9.033141, 1.171343, 12.598015], [7.390874, 6.364389, 11.708595], [9.046727, 4.121542, 10.94593], [7.395434, 1.863663, 10.274096], [9.051638, -0.360859, 9.500828], [7.398135, 4.86144, 8.639562], [9.058391, 2.566751, 8.113849], [7.415602, 0.347957, 7.414301], [9.073231, 5.503912, 6.179781], [7.401596, 3.249896, 6.077202]]}, "relaxed_by_dft_angstrom": {"symbols": ["Ta", "Ta", "Ta", "Ta", "Ta", "Ta", "Ta", "Ta", "Ta", "Ta", "Ta", "Ta", "Ta", "Ta", "Ta", "Ta", "Ta", "Ta", "Ta", "Ta", "Ta", "Ta", "Ta", "Ta", "Ta", "Ta", "Ta", "Ta", "Ta", "Ta", "Ta", "Ta", "Ta", "Ta", "Ta", "Ta", "Ta", "Ta", "Ta", "Ta", "Ta", "Ta", "Ta", "Ta", "Ta", "Ta", "Ta", "Ta", "Ta", "Ta", "Ta", "Ta", "Ta", "Ta", "Ta", "Ta", "Ta", "Ta", "Ta", "Ta", "Ta", "Ta", "Ta", "Ta", "Ta", "Ta", "Ta", "Ta", "Ta", "Cd", "Ta", "Ta", "Ta", "Ta", "Ta", "Ta", "Ta", "Ta", "Ta", "Ta", "Ta", "Ta", "Ta", "Ta"], "cell": [[9.9156, 0.0, 0.0], [0.0, 7.390652, 0.0], [-0.110173, -1.354953, 21.16825]], "positions": [[2.369614, 5.737531, 16.460899], [0.722269, 3.452328, 17.2191], [2.375418, 1.192447, 17.727829], [0.718068, -0.973214, 18.575561], [2.366977, 4.155512, 19.366893], [0.711578, 1.925309, 20.063103], [2.363898, -0.256257, 20.787581], [0.841786, 6.224866, 0.393598], [2.468476, 4.031977, 1.150211], [0.821146, 1.817541, 1.844428], [2.464051, 6.947432, 2.656583], [0.81577, 4.80315, 3.467049], [2.459231, 2.498864, 4.021364], [0.733782, 0.22976, 4.758408], [2.393556, 2.831302, 15.161979], [0.73974, 0.508171, 15.168142], [2.417602, 5.741835, 13.836866], [0.757251, 3.470343, 13.109592], [2.411679, 1.203228, 12.590087], [0.760388, 6.401953, 11.716689], [2.419413, 4.163566, 10.950887], [0.770003, 1.913613, 10.282611], [2.423834, -0.318599, 9.519157], [0.777529, 4.866313, 8.634203], [2.430573, 2.606519, 8.122159], [0.78268, 0.309333, 7.397334], [2.445029, 5.516221, 6.015309], [0.773986, 3.162005, 6.054894], [5.673127, 5.735887, 16.46063], [4.029118, 3.45244, 17.219048], [5.678794, 1.189318, 17.73234], [4.024231, -0.972962, 18.575142], [5.671233, 4.159874, 19.360595], [4.019627, 1.924978, 20.062721], [5.666333, -0.263309, 20.791352], [4.099298, 6.224736, 0.393032], [5.776821, 4.039235, 1.150257], [4.114042, 1.817945, 1.844368], [5.714909, 6.935156, 2.508022], [4.104614, 4.804748, 3.467324], [5.756935, 2.576639, 3.955727], [4.195927, 0.232682, 4.755628], [5.704054, 2.836832, 15.161752], [4.047111, 0.509087, 15.170069], [5.725225, 5.746796, 13.831844], [4.065088, 3.470962, 13.109794], [5.716974, 1.19807, 12.594208], [4.072452, 6.401968, 11.715902], [5.72257, 4.162384, 10.949908], [4.071988, 1.914361, 10.283005], [5.731238, -0.313864, 9.50452], [4.078609, 4.867019, 8.634031], [5.728389, 2.62406, 8.142842], [4.070687, 0.31049, 7.392915], [5.736963, 5.486046, 6.147032], [4.116675, 3.161225, 6.051697], [8.981501, 5.735914, 16.461294], [7.333597, 3.451934, 17.226047], [8.987346, 1.189131, 17.732392], [7.328602, -0.971627, 18.574374], [8.978713, 4.160419, 19.360573], [7.323622, 1.939477, 20.049732], [8.977777, -0.263394, 20.791117], [7.428688, 6.228802, 0.388242], [9.077788, 4.038369, 1.150432], [7.425757, 1.811442, 1.807093], [9.130659, 6.934045, 2.509576], [7.419723, 4.802574, 3.467692], [9.078663, 2.572, 3.959082], [7.421124, 0.249981, 4.644932], [8.999105, 2.835893, 15.161683], [7.350598, 0.506614, 15.181352], [9.025817, 5.744908, 13.832635], [7.369156, 3.468241, 13.104018], [9.021874, 1.197976, 12.593701], [7.374742, 6.401083, 11.707117], [9.032532, 4.162214, 10.949921], [7.379579, 1.908266, 10.277916], [9.029394, -0.313627, 9.503266], [7.386678, 4.904173, 8.635097], [9.04557, 2.62108, 8.142295], [7.376768, 0.381492, 7.368828], [9.064414, 5.484313, 6.144807], [7.401273, 3.195674, 6.074983]]}}, {"cell": "Σ5(210) tilt boundary with one Cd", "site": "in place of one Ta, 0.1 Å from site 3, with like sites only 2.63 Å apart, 12 neighbours at 2.72–3.26 Å and the next at 4.29", "energy_from_the_grain_eV": -0.245, "k_mesh": [3, 5, 2], "energy_eV": -833632.193541035, "stress_GPa": [[0.6538, -0.0049, -0.211], [-0.0049, 1.0397, 0.4407], [-0.211, 0.4407, 0.4868]], "total_site_moment_bohr_magnetons": 0.0, "start_made_by": "relaxation in the learned potential PET-OMat", "start_angstrom": {"symbols": ["Ta", "Ta", "Ta", "Ta", "Ta", "Ta", "Ta", "Ta", "Ta", "Ta", "Ta", "Ta", "Ta", "Ta", "Ta", "Ta", "Ta", "Ta", "Ta", "Ta", "Ta", "Ta", "Ta", "Ta", "Ta", "Cd", "Ta", "Ta", "Ta", "Ta", "Ta", "Ta", "Ta", "Ta", "Ta", "Ta", "Ta", "Ta", "Ta", "Ta", "Ta", "Ta", "Ta", "Ta", "Ta", "Ta", "Ta", "Ta", "Ta", "Ta", "Ta", "Ta", "Ta", "Ta", "Ta", "Ta", "Ta", "Ta", "Ta", "Ta", "Ta", "Ta", "Ta", "Ta", "Ta", "Ta", "Ta", "Ta", "Ta", "Ta", "Ta", "Ta", "Ta", "Ta", "Ta", "Ta", "Ta", "Ta", "Ta", "Ta", "Ta", "Ta", "Ta", "Ta"], "cell": [[9.9156, 0.0, 0.0], [0.0, 7.390652, 0.0], [-0.110173, -1.354953, 21.16825]], "positions": [[2.35153, 5.746181, 16.477098], [0.7121, 3.465884, 17.216522], [2.367611, 1.204922, 17.736476], [0.706658, -0.956105, 18.579713], [2.354102, 4.176245, 19.367099], [0.700499, 1.94764, 20.064415], [2.350103, -0.240225, 20.783788], [0.8037, 6.252152, 0.410389], [2.4543, 4.060874, 1.134739], [0.797566, 1.824715, 1.840753], [2.448801, 6.972258, 2.615292], [0.795768, 4.836954, 3.464366], [2.443247, 2.545395, 3.987197], [0.776252, 0.322888, 4.689813], [2.399268, 2.819794, 15.16342], [0.744197, 0.494901, 15.168248], [2.448276, 5.714962, 13.860135], [0.775888, 3.44337, 13.106071], [2.426208, 1.174404, 12.586852], [0.782549, 6.374821, 11.741489], [2.436142, 4.148189, 10.923161], [0.787956, 1.903067, 10.304357], [2.481199, -0.355036, 9.60341], [0.789899, 4.85179, 8.625245], [2.449682, 2.590415, 8.122778], [0.811696, 0.261898, 7.417061], [2.466041, 5.512695, 5.948309], [0.79143, 3.257604, 6.021352], [5.656794, 5.747005, 16.473804], [4.018398, 3.467411, 17.219207], [5.67246, 1.203454, 17.734573], [4.012644, -0.957276, 18.581297], [5.659187, 4.177018, 19.368484], [4.006585, 1.947889, 20.063296], [5.655577, -0.242214, 20.78658], [4.106961, 6.254923, 0.415158], [5.76062, 4.063757, 1.137359], [4.105714, 1.836141, 1.836369], [5.751887, 6.970835, 2.617452], [4.106057, 4.805065, 3.461089], [5.747563, 2.554462, 3.998748], [4.086891, 0.272954, 4.720778], [5.701141, 2.823895, 15.163003], [4.051039, 0.49346, 15.155331], [5.75612, 5.7183, 13.846697], [4.079507, 3.443589, 13.098791], [5.731411, 1.187909, 12.592424], [4.097707, 6.377347, 11.74847], [5.743381, 4.143727, 10.941489], [4.097461, 1.897862, 10.272012], [5.74792, -0.343683, 9.506919], [4.090196, 4.865819, 8.619657], [5.752824, 2.539729, 8.1016], [4.076377, 0.249364, 7.372928], [5.749791, 5.525806, 6.029202], [4.080732, 3.191369, 6.061201], [8.959705, 5.746653, 16.477917], [7.321947, 3.466469, 17.219365], [8.977626, 1.20454, 17.73624], [7.316102, -0.957765, 18.582058], [8.964183, 4.17604, 19.367419], [7.310136, 1.94776, 20.063781], [8.9612, -0.240572, 20.784099], [7.416909, 6.25462, 0.415191], [9.066481, 4.060814, 1.135642], [7.405128, 1.835501, 1.836864], [9.056565, 6.97281, 2.617238], [7.40295, 4.804834, 3.461708], [9.051915, 2.542926, 3.987627], [7.370035, 0.26965, 4.718846], [9.003279, 2.819678, 15.163202], [7.354485, 0.494223, 15.152031], [9.06646, 5.714641, 13.860525], [7.387674, 3.443476, 13.09878], [9.035691, 1.174573, 12.586364], [7.38469, 6.377621, 11.747829], [9.051166, 4.148025, 10.922741], [7.393995, 1.898021, 10.271541], [9.01417, -0.355097, 9.601482], [7.403352, 4.865418, 8.619382], [9.057549, 2.58939, 8.123836], [7.457807, 0.249631, 7.372005], [9.035403, 5.510317, 5.948967], [7.417171, 3.190474, 6.062261]]}, "relaxed_by_dft_angstrom": {"symbols": ["Ta", "Ta", "Ta", "Ta", "Ta", "Ta", "Ta", "Ta", "Ta", "Ta", "Ta", "Ta", "Ta", "Ta", "Ta", "Ta", "Ta", "Ta", "Ta", "Ta", "Ta", "Ta", "Ta", "Ta", "Ta", "Cd", "Ta", "Ta", "Ta", "Ta", "Ta", "Ta", "Ta", "Ta", "Ta", "Ta", "Ta", "Ta", "Ta", "Ta", "Ta", "Ta", "Ta", "Ta", "Ta", "Ta", "Ta", "Ta", "Ta", "Ta", "Ta", "Ta", "Ta", "Ta", "Ta", "Ta", "Ta", "Ta", "Ta", "Ta", "Ta", "Ta", "Ta", "Ta", "Ta", "Ta", "Ta", "Ta", "Ta", "Ta", "Ta", "Ta", "Ta", "Ta", "Ta", "Ta", "Ta", "Ta", "Ta", "Ta", "Ta", "Ta", "Ta", "Ta"], "cell": [[9.9156, 0.0, 0.0], [0.0, 7.390652, 0.0], [-0.110173, -1.354953, 21.16825]], "positions": [[2.363814, 5.760835, 16.489451], [0.721124, 3.479843, 17.205798], [2.372894, 1.220678, 17.736065], [0.715583, -0.943301, 18.58628], [2.362688, 4.189234, 19.36451], [0.709534, 1.964631, 20.059779], [2.360518, -0.222517, 20.785698], [0.814599, 6.2808, 0.41321], [2.466867, 4.08854, 1.132746], [0.811132, 1.855281, 1.831319], [2.456542, 7.003283, 2.626004], [0.804589, 4.860112, 3.454449], [2.464761, 2.588878, 3.960282], [0.810954, 0.351356, 4.748087], [2.403552, 2.808452, 15.161293], [0.74141, 0.487191, 15.160388], [2.431824, 5.684626, 13.868975], [0.762829, 3.417353, 13.11502], [2.419787, 1.14499, 12.578587], [0.767791, 6.34071, 11.75041], [2.420332, 4.113401, 10.939314], [0.77253, 1.860632, 10.311082], [2.479899, -0.385106, 9.617334], [0.777473, 4.836616, 8.625917], [2.439134, 2.597373, 8.148052], [0.774543, 0.265235, 7.466214], [2.450813, 5.484879, 5.931358], [0.794152, 3.176433, 6.022775], [5.670386, 5.770946, 16.481384], [4.025971, 3.483697, 17.214907], [5.678353, 1.220972, 17.731913], [4.02316, -0.942691, 18.586158], [5.669412, 4.190803, 19.364181], [4.015101, 1.965826, 20.058843], [5.666199, -0.219019, 20.788677], [4.113981, 6.279221, 0.412082], [5.770894, 4.087628, 1.136179], [4.119905, 1.857898, 1.831301], [5.765933, 6.992638, 2.614059], [4.111134, 4.826908, 3.460418], [5.761298, 2.576115, 3.992927], [4.123615, 0.282491, 4.7164], [5.698898, 2.83291, 15.155964], [4.049728, 0.493259, 15.152063], [5.729027, 5.692385, 13.850779], [4.06788, 3.408713, 13.090826], [5.721261, 1.158796, 12.581239], [4.086969, 6.343571, 11.743268], [5.729944, 4.113558, 10.931499], [4.084115, 1.871373, 10.265973], [5.733001, -0.371207, 9.480484], [4.088501, 4.844544, 8.632006], [5.73825, 2.525437, 8.076809], [4.003734, 0.256177, 7.355612], [5.750233, 5.522542, 6.063557], [4.068942, 3.176326, 6.053692], [8.979458, 5.761538, 16.489488], [7.330925, 3.483932, 17.21291], [8.982955, 1.220829, 17.735799], [7.323372, -0.94261, 18.586134], [8.974753, 4.189254, 19.36388], [7.319828, 1.96577, 20.058456], [8.971605, -0.222426, 20.785288], [7.431433, 6.279254, 0.411744], [9.074271, 4.088539, 1.132742], [7.418803, 1.857772, 1.831721], [9.077081, 7.004103, 2.627123], [7.41516, 4.826293, 3.460435], [9.059424, 2.587555, 3.961717], [7.403665, 0.281354, 4.713133], [8.997906, 2.80774, 15.160907], [7.349041, 0.49381, 15.149928], [9.026082, 5.684682, 13.868995], [7.373046, 3.40883, 13.092161], [9.020977, 1.1454, 12.578774], [7.363956, 6.343626, 11.743837], [9.0379, 4.112994, 10.940023], [7.377735, 1.872225, 10.266015], [8.982755, -0.385284, 9.617507], [7.384625, 4.843604, 8.632304], [9.038634, 2.595873, 8.144896], [7.46587, 0.254997, 7.35323], [9.050865, 5.483861, 5.932887], [7.429768, 3.177466, 6.052772]]}}], "run_times": ["r²SCAN equation of state in the DFT code (1 atoms): 13 s on 16 vCPUs (Intel Xeon).", "vibrations with the learned potential PET-OMat (128 atoms): 99 s on 16 vCPUs (AMD EPYC).", "search for sites, and vibrations, with the learned potential PET-OMat, 4 runs (80 to 128 atoms): 95 to 194 s each on 16 vCPUs (AMD EPYC, Intel Xeon).", "r²SCAN relaxation, 13 runs (80 to 128 atoms): 41 to 1,198 s each on 16 vCPUs (AMD EPYC, Intel Xeon).", "search for the boundary's structure with the learned potential PET-OMat, 3 runs (80 to 108 atoms): 35 to 61 s each on 16 vCPUs (AMD EPYC)."]}